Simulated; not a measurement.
{"material": "NiSi on Ga₂AsP(110)", "family": "semiconductors under one contact", "design": {"semiconductor": "Ga2AsP", "face": "(110)", "contact": "NiSi"}, "name": "NiSi on Ga₂AsP(110)", "semiconductor": "Ga2AsP", "semiconductor_face": "(110)", "contact": "NiSi", "contact_structure": "MnP type", "contact_space_group": "Pnma", "spin": "none, so any magnetic order is left out", "terminating_element": null, "segregated_element": null, "method": "Periodic cells of alternating semiconductor and contact, each with two interfaces and its own orientation of the contact, which takes the strain. The learned potential PET-MAD chose each cell's endings and arrangement. Our DFT code then relaxed all but the semiconductor's middle in r²SCAN (PAW, 480 eV). A barrier joins r²SCAN's Fermi level to the bulk's HSE06 band edges through the electrostatic potential in that middle, with spin–orbit coupling in the valence edge. It and the interface energy are means of the cell's two interfaces. The interface energy is against the bulk semiconductor and the strained contact, whose strain energy is the learned potential's, at the chemical potentials given, which are in the middle of any range that is left free, and against the pure element for any added atoms. That with no reservoir has each cell at the potentials that favour it least, of those that the two crystals allow with the difference between the two mixed elements held as given. A relaxation has settled once its forces are under 0.12 eV/Å and the next step promises under 0.03 eV, or once they are under 0.35 eV/Å and two steps have gained under 0.03 eV.", "check_against_measurements": {"summary": "The calculated electron barriers were compared with 84 published values, for cleanly laid metals and a few silicides on 16 semiconductors, and their difference between two semiconductors under one contact was 0.42 eV off (root mean square), or 0.38 eV without two partly finished cases. Diamond, SiC, GaN and ZnO were then set aside, as their barriers had been 0.6 to 1.2 eV off in separate checks of changing the contact, and on the other eleven it was 0.30 eV off, against 0.58 eV for predicting none, with barriers that were 0.16 eV too low on average, and nearly 0.4 eV on ZnS, ZnTe and CdTe. The difference between two contacts on one III–V crystal was worse than predicting none, and so was that between two nitrides or other such compounds on Si or Ge. On Ge, counting a later comparison, six of the seven contacts that were calculated under 0.35 eV measure 0.49 to 0.60. The ordered alloys, InAs, GaSb, AlSb, AlP, BP, BAs, BeTe, CdSe, the polar faces of CdS, compound contacts on any of these but Si and Ge, hole barriers, interface energies and the effect of changing the face are unchecked.", "properties": {"electron barrier": {"bar": "missed, with an error in a change of 0.42 eV, against a bar of 0.40 and 1.50 for predicting no change, once two partly finished cases are counted", "least_change_taken_as_resolved": "0.45 eV"}}, "failed": {"a barrier's change between two contacts on one III–V crystal": "an error in a change of 0.22 eV, against a bar of 0.40 and 0.17 for predicting no change", "a barrier's change between two nitrides or other such compounds on Si or Ge": "an error in a change of 0.36 eV, against a bar of 0.40 and 0.26 for predicting no change"}}, "notes": ["arsenic's chemical potential is against its layers as r²SCAN relaxed them, which lie much further apart than in grey arsenic", "every interface is clean and at 0 K; the search lets the outer 3 to 4 Å of each crystal mix, which for a reactive metal can take up most or all of the contact, as that may be only 11 Å thick", "the search is short and can miss the lowest arrangement, and the barriers have no image lowering or band bending", "the k-mesh is shifted to leave out the zone's centre, so states at a band's very edge aren't sampled; a negative barrier means that the Fermi level lies in the band, and its size is rough", "VASP supplied the band edges' small steps from the k-mesh to the true extrema, and the spin–orbit shift", "the two mixed elements' chemical potentials differ as the energies of formation of GaAs and GaP do, or as nearly as the contact allows", "Ga₂AsP is an ordered crystal, which stands for the alloy with equal parts"], "electron_barrier_eV": 1.01, "hole_barrier_eV": 0.8, "hse06_band_gap_eV": 1.81, "interface_energy_J_per_m2": 1.22, "interface_energy_with_no_reservoir_J_per_m2": 1.65, "values_are": "means over the cells", "cells_without_a_result": 0, "barrier_standard_error_eV": 0.07, "barrier_standard_error_is": "from the 0.14 eV by which such a contact's cells usually scatter", "chemical_potentials_against_the_elements_eV": {"Ga": -0.44, "As": -0.44, "P": -0.59, "Ni": -0.48, "Si": -0.48}, "cells": [{"contact_face": "(100)", "contact_strains_percent": [-0.1, -2.2], "area_angstrom2": 109.3, "formula": "As35Ga75Ni73P40Si60", "electron_barrier_eV": 1.01, "hole_barrier_eV": 0.8, "interface_energy_J_per_m2": 1.17, "k_mesh": [6, 2, 1], "largest_force_eV_per_angstrom": 0.056, "relaxation_settled": true, "thickest_mixed_layer_angstrom": 0.0, "contact_atoms": 133, "contact_atoms_over_3.6_angstrom_from_the_semiconductors": 84, "structure_from_the_learned_potential": {"lattice_angstrom": [[0.0, 5.561, 0.0], [-19.652, 0.0, 0.0], [1.24, 2.472, 43.527]], "species": ["Ni", "Ni", "Ni", "Ni", "Ni", "Ni", "Ni", "Ni", "Ni", "Ni", "Ni", "Ni", "Si", "Si", "Si", "Si", "Si", "Si", "Si", "Si", "Si", "Si", "Si", "Si", "Ni", "Ni", "Ni", "Ni", "Ni", "Ni", "Ni", "Ni", "Ni", "Ni", "Ni", "Ni", "Ga", "Ga", "Ga", "P", "P", "P", "Ga", "Ga", "P", "P", "Ga", "As", "As", "Ga", "Ga", "As", "As", "As", "Ga", "Ga", "P", "P", "P", "P", "P", "Ga", "Ga", "Ga", "Ga", "Ga", "Ga", "Ga", "Ga", "Ga", "Ga", "As", "As", "As", "As", "As", "Ga", "P", "Ga", "P", "Ga", "P", "Ga", "P", "Ga", "P", "As", "Ga", "As", "Ga", "As", "Ga", "As", "Ga", "As", "Ga", "Ga", "P", "Ga", "P", "Ga", "P", "Ga", "P", "Ga", "P", "As", "Ga", "As", "Ga", "As", "Ga", "As", "Ga", "As", "Ga", "Ga", "P", "Ga", "P", "Ga", "P", "Ga", "P", "Ga", "P", "As", "Ga", "As", "Ga", "As", "Ga", "As", "Ga", "As", "Ga", "Ga", "P", "Ga", "P", "Ga", "P", "Ga", "P", "Ga", "P", "As", "As", "As", "As", "As", "Ga", "Ga", "Ga", "Ga", "Ga", "Ga", "Ga", "P", "Ga", "Ga", "P", "P", "Ga", "P", "P", "Ga", "Ga", "Ga", "As", "As", "As", "Ga", "As", "As", "Ga", "P", "P", "P", "P", "P", "Ga", "Ni", "Ga", "Ga", "Ga", "Ga", "Ni", "Ni", "Ni", "Ni", "Ni", "Ni", "Ni", "Ni", "Ni", "Ni", "Ni", "Ni", "Si", "Si", "Si", "Si", "Si", "Si", "Si", "Si", "Si", "Si", "Si", "Si", "Ni", "Ni", "Ni", "Ni", "Ni", "Ni", "Ni", "Ni", "Ni", "Ni", "Ni", "Ni", "Si", "Si", "Si", "Si", "Si", "Si", "Si", "Si", "Si", "Si", "Si", "Si", "Ni", "Ni", "Ni", "Ni", "Ni", "Ni", "Ni", "Ni", "Ni", "Ni", "Ni", "Ni", "Si", "Si", "Si", "Si", "Si", "Si", "Si", "Si", "Si", "Si", "Si", "Si", "Ni", "Ni", "Ni", "Ni", "Ni", "Ni", "Ni", "Ni", "Ni", "Ni", "Ni", "Ni", "Si", "Si", "Si", "Si", "Si", "Si", "Si", "Si", "Si", "Si", "Si", "Si"], "cartesian_positions_angstrom": [[-14.739, 5.689, -17.957], [-4.892, 5.683, -17.985], [-8.135, 5.7, -17.914], [-11.423, 5.705, -17.897], [-18.058, 5.641, -17.89], [-1.631, 5.637, -17.897], [-16.412, 3.58, -17.853], [-3.254, 3.582, -17.878], [-13.068, 3.61, -17.837], [-6.519, 3.614, -17.867], [-9.768, 3.616, -17.824], [-0.025, 3.548, -17.783], [-16.39, 1.395, -17.046], [-3.273, 1.411, -17.053], [-6.508, 1.441, -17.033], [-13.086, 1.419, -17.025], [-9.776, 1.392, -16.957], [-0.02, 1.347, -16.921], [-14.726, 4.232, -16.199], [-4.902, 4.251, -16.21], [-8.138, 4.244, -16.157], [-11.432, 4.232, -16.154], [-1.662, 4.147, -16.122], [-18.014, 4.144, -16.124], [-14.768, 0.877, -15.495], [-4.863, 0.876, -15.49], [-9.778, 2.894, -15.372], [-1.785, 0.73, -15.349], [-17.891, 0.73, -15.352], [-16.326, 2.878, -15.341], [-3.343, 2.88, -15.336], [-6.457, 2.927, -15.338], [-13.134, 2.924, -15.346], [-11.478, 0.967, -15.333], [-8.091, 0.97, -15.324], [-0.013, 2.799, -15.209], [-0.009, 5.138, -14.15], [-3.501, 5.052, -14.108], [-16.155, 5.056, -14.127], [-17.888, 2.31, -13.936], [-1.779, 2.31, -13.931], [-9.794, 1.227, -13.92], [-7.293, 4.82, -13.883], [-12.339, 4.825, -13.9], [-13.483, 1.383, -13.822], [-6.133, 1.377, -13.809], [-9.815, 2.529, -11.918], [-15.688, 4.195, -11.851], [-3.947, 4.195, -11.835], [-13.756, 2.618, -11.771], [-5.873, 2.618, -11.762], [0.006, 4.402, -11.758], [-7.863, 4.005, -11.728], [-11.765, 4.007, -11.741], [-17.73, 2.904, -11.665], [-1.906, 2.903, -11.659], [-9.82, 1.325, -9.85], [-17.664, 1.444, -9.809], [-1.976, 1.444, -9.804], [-13.755, 1.34, -9.794], [-5.884, 1.34, -9.786], [-15.716, 5.611, -9.857], [-3.924, 5.614, -9.844], [-7.858, 5.562, -9.83], [-11.782, 5.558, -9.838], [0.007, 5.739, -9.773], [-9.822, 2.697, -7.883], [-13.753, 2.725, -7.854], [-5.89, 2.726, -7.848], [-1.966, 2.769, -7.832], [-17.673, 2.768, -7.835], [-15.712, 4.181, -7.878], [-3.93, 4.18, -7.872], [-19.646, 4.202, -7.874], [-11.782, 4.141, -7.864], [-7.862, 4.141, -7.861], [-15.716, 0.047, -5.898], [-17.684, 1.395, -5.895], [-11.786, 0.033, -5.901], [-13.752, 1.383, -5.892], [-7.864, 0.034, -5.899], [-9.825, 1.378, -5.9], [-3.931, 0.048, -5.896], [-5.897, 1.383, -5.889], [0.003, 0.051, -5.891], [-1.963, 1.394, -5.894], [-15.722, 4.171, -3.931], [-17.687, 2.732, -3.931], [-11.791, 4.171, -3.931], [-13.756, 2.732, -3.931], [-7.861, 4.171, -3.931], [-9.826, 2.732, -3.931], [-3.93, 4.171, -3.931], [-5.896, 2.732, -3.931], [0.0, 4.171, -3.931], [-1.965, 2.732, -3.931], [-15.722, 0.049, -1.965], [-17.687, 1.39, -1.965], [-11.791, 0.049, -1.965], [-13.756, 1.39, -1.965], [-7.861, 0.049, -1.965], [-9.826, 1.39, -1.965], [-3.93, 0.049, -1.965], [-5.896, 1.39, -1.965], [0.0, 0.049, -1.965], [-1.965, 1.39, -1.965], [-15.722, 4.171, 0.0], [-17.687, 2.732, 0.0], [-11.791, 4.171, 0.0], [-13.756, 2.732, 0.0], [-7.861, 4.171, 0.0], [-9.826, 2.732, 0.0], [-3.93, 4.171, 0.0], [-5.896, 2.732, 0.0], [0.0, 4.171, 0.0], [-1.965, 2.732, 0.0], [-15.722, 0.049, 1.965], [-17.687, 1.39, 1.965], [-11.791, 0.049, 1.965], [-13.756, 1.39, 1.965], [-7.861, 0.049, 1.965], [-9.826, 1.39, 1.965], [-3.93, 0.049, 1.965], [-5.896, 1.39, 1.965], [0.0, 0.049, 1.965], [-1.965, 1.39, 1.965], [-15.722, 4.171, 3.931], [-17.687, 2.732, 3.931], [-11.791, 4.171, 3.931], [-13.756, 2.732, 3.931], [-7.861, 4.171, 3.931], [-9.826, 2.732, 3.931], [-3.93, 4.171, 3.931], [-5.896, 2.732, 3.931], [0.0, 4.171, 3.931], [-1.965, 2.732, 3.931], [-15.717, 0.032, 5.91], [-17.681, 1.386, 5.887], [-11.795, 0.02, 5.923], [-13.755, 1.377, 5.897], [-7.877, 0.035, 5.905], [-9.838, 1.38, 5.901], [-3.945, 0.054, 5.882], [-5.912, 1.386, 5.885], [0.004, 0.053, 5.883], [-1.97, 1.386, 5.875], [-3.949, 4.182, 7.844], [-19.648, 4.182, 7.847], [-7.883, 4.16, 7.886], [-15.713, 4.158, 7.895], [-11.797, 4.145, 7.919], [-1.972, 2.78, 7.789], [-5.918, 2.741, 7.833], [-17.679, 2.74, 7.834], [-13.756, 2.703, 7.867], [-9.838, 2.706, 7.875], [-3.924, 5.681, 9.757], [-0.039, 5.683, 9.761], [-1.981, 1.448, 9.739], [-7.88, 5.576, 9.873], [-15.741, 5.57, 9.89], [-5.914, 1.367, 9.776], [-17.699, 1.371, 9.781], [-11.788, 5.552, 9.924], [-13.765, 1.319, 9.82], [-9.835, 1.347, 9.844], [-17.793, 2.777, 11.654], [-1.981, 2.84, 11.633], [-5.809, 2.771, 11.648], [-3.915, 4.284, 11.715], [-0.045, 4.287, 11.721], [-7.837, 4.092, 11.836], [-13.753, 2.597, 11.795], [-15.761, 4.098, 11.861], [-11.729, 4.095, 11.942], [-9.794, 2.567, 11.882], [-10.042, 1.187, 13.795], [-13.7, 1.28, 13.791], [-18.116, 2.075, 13.887], [-2.016, 2.068, 13.867], [-5.583, 2.081, 13.897], [-13.042, 4.579, 14.027], [-10.407, 4.646, 14.073], [-7.255, 4.789, 14.104], [-16.455, 4.802, 14.134], [-3.814, 4.878, 14.101], [-0.228, 4.886, 14.104], [-0.264, 2.535, 15.142], [-3.776, 2.528, 15.135], [-11.851, 0.753, 15.3], [-2.024, 0.447, 15.248], [-5.549, 0.466, 15.291], [-7.176, 2.575, 15.3], [-18.159, 0.487, 15.31], [-16.581, 2.604, 15.33], [-13.451, 2.69, 15.409], [-8.729, 0.55, 15.419], [-10.174, 2.587, 15.42], [-14.992, 0.617, 15.447], [-2.023, 3.822, 15.945], [-11.721, 4.045, 16.115], [-5.443, 3.846, 16.049], [-8.705, 3.992, 16.17], [-18.284, 3.875, 16.081], [-15.04, 3.989, 16.21], [-3.726, 1.038, 16.839], [-0.338, 1.045, 16.848], [-13.399, 1.159, 17.052], [-7.065, 1.094, 16.981], [-16.656, 1.106, 17.01], [-10.279, 1.136, 17.075], [-3.69, 3.246, 17.663], [-0.371, 3.251, 17.671], [-13.414, 3.329, 17.885], [-7.002, 3.282, 17.814], [-16.707, 3.292, 17.832], [-2.031, 5.334, 17.744], [-10.256, 3.313, 17.921], [-5.362, 5.352, 17.811], [-18.356, 5.363, 17.832], [-11.848, 5.381, 17.985], [-15.036, 5.407, 17.967], [-8.646, 5.381, 17.971], [-11.849, 2.015, 18.915], [-15.078, 2.045, 18.854], [-18.396, 2.002, 18.726], [-2.031, 1.974, 18.648], [-5.313, 1.994, 18.714], [-8.603, 2.025, 18.858], [-10.226, 4.787, 19.622], [-13.473, 4.779, 19.617], [-16.756, 4.789, 19.514], [-0.397, 4.748, 19.395], [-3.662, 4.746, 19.387], [-6.935, 4.78, 19.508], [-10.205, 2.61, 20.495], [-13.492, 2.607, 20.5], [-16.786, 2.6, 20.411], [-0.406, 2.581, 20.327], [-3.644, 2.583, 20.327], [-6.908, 2.603, 20.405], [-11.853, 0.508, 20.585], [-15.136, 0.507, 20.526], [-18.436, 0.494, 20.424], [-2.029, 0.488, 20.373], [-5.264, 0.496, 20.421], [-8.556, 0.505, 20.528], [-11.848, 3.886, 21.47], [-15.165, 3.88, 21.421], [-18.442, 3.885, 21.325], [-2.018, 3.885, 21.302], [-5.256, 3.888, 21.332], [-8.537, 3.887, 21.41], [-10.186, 1.108, 22.171], [-13.516, 1.092, 22.179], [-16.819, 1.099, 22.1], [-0.4, 1.107, 22.049], [-3.63, 1.103, 22.049], [-6.895, 1.113, 22.097], [-10.174, 3.293, 23.05], [-13.515, 3.28, 23.045], [-16.836, 3.269, 23.012], [-0.382, 3.267, 22.977], [-3.631, 3.277, 22.961], [-6.896, 3.29, 23.002], [-11.839, 5.4, 23.133], [-15.191, 5.38, 23.101], [-18.446, 5.355, 23.054], [-2.004, 5.362, 23.018], [-5.265, 5.378, 23.034], [-8.528, 5.392, 23.097], [-11.835, 2.025, 24.002], [-15.184, 2.003, 23.993], [-18.441, 1.942, 23.996], [-2.006, 1.974, 23.942], [-5.27, 1.99, 23.941], [-8.53, 2.01, 23.997], [-10.168, 4.816, 24.721], [-13.503, 4.822, 24.701], [-16.825, 4.753, 24.722], [-0.388, 4.74, 24.701], [-3.646, 4.796, 24.65], [-6.906, 4.798, 24.692]]}, "structure_relaxed_in_r2scan": {"lattice_angstrom": [[0.0, 5.561, 0.0], [-19.652, 0.0, 0.0], [1.252, 2.504, 43.511]], "species": ["Ni", "Ni", "Ni", "Ni", "Ni", "Ni", "Ni", "Ni", "Ni", "Ni", "Ni", "Ni", "Si", "Si", "Si", "Si", "Si", "Si", "Si", "Si", "Si", "Si", "Si", "Si", "Ni", "Ni", "Ni", "Ni", "Ni", "Ni", "Ni", "Ni", "Ni", "Ni", "Ni", "Ni", "Ga", "Ga", "Ga", "P", "P", "P", "Ga", "Ga", "P", "P", "Ga", "As", "As", "Ga", "Ga", "As", "As", "As", "Ga", "Ga", "P", "P", "P", "P", "P", "Ga", "Ga", "Ga", "Ga", "Ga", "Ga", "Ga", "Ga", "Ga", "Ga", "As", "As", "As", "As", "As", "Ga", "P", "Ga", "P", "Ga", "P", "Ga", "P", "Ga", "P", "As", "Ga", "As", "Ga", "As", "Ga", "As", "Ga", "As", "Ga", "Ga", "P", "Ga", "P", "Ga", "P", "Ga", "P", "Ga", "P", "As", "Ga", "As", "Ga", "As", "Ga", "As", "Ga", "As", "Ga", "Ga", "P", "Ga", "P", "Ga", "P", "Ga", "P", "Ga", "P", "As", "Ga", "As", "Ga", "As", "Ga", "As", "Ga", "As", "Ga", "Ga", "P", "Ga", "P", "Ga", "P", "Ga", "P", "Ga", "P", "As", "As", "As", "As", "As", "Ga", "Ga", "Ga", "Ga", "Ga", "Ga", "Ga", "P", "Ga", "Ga", "P", "P", "Ga", "P", "P", "Ga", "Ga", "Ga", "As", "As", "As", "Ga", "As", "As", "Ga", "P", "P", "P", "P", "P", "Ga", "Ni", "Ga", "Ga", "Ga", "Ga", "Ni", "Ni", "Ni", "Ni", "Ni", "Ni", "Ni", "Ni", "Ni", "Ni", "Ni", "Ni", "Si", "Si", "Si", "Si", "Si", "Si", "Si", "Si", "Si", "Si", "Si", "Si", "Ni", "Ni", "Ni", "Ni", "Ni", "Ni", "Ni", "Ni", "Ni", "Ni", "Ni", "Ni", "Si", "Si", "Si", "Si", "Si", "Si", "Si", "Si", "Si", "Si", "Si", "Si", "Ni", "Ni", "Ni", "Ni", "Ni", "Ni", "Ni", "Ni", "Ni", "Ni", "Ni", "Ni", "Si", "Si", "Si", "Si", "Si", "Si", "Si", "Si", "Si", "Si", "Si", "Si", "Ni", "Ni", "Ni", "Ni", "Ni", "Ni", "Ni", "Ni", "Ni", "Ni", "Ni", "Ni", "Si", "Si", "Si", "Si", "Si", "Si", "Si", "Si", "Si", "Si", "Si", "Si"], "cartesian_positions_angstrom": [[-14.762, 5.682, -17.962], [-4.869, 5.661, -17.944], [-8.137, 5.7, -17.921], [-11.415, 5.707, -17.919], [-18.112, 5.617, -17.868], [-1.621, 5.6, -17.83], [-16.454, 3.551, -17.846], [-3.211, 3.554, -17.814], [-13.066, 3.595, -17.859], [-6.515, 3.594, -17.857], [-9.767, 3.613, -17.84], [-0.066, 3.52, -17.74], [-16.419, 1.361, -17.039], [-3.262, 1.375, -16.98], [-6.504, 1.424, -17.022], [-13.092, 1.405, -17.038], [-9.78, 1.396, -16.943], [-0.035, 1.338, -16.875], [-14.747, 4.203, -16.232], [-4.883, 4.209, -16.196], [-8.157, 4.255, -16.146], [-11.432, 4.248, -16.157], [-1.65, 4.121, -16.021], [-18.04, 4.124, -16.085], [-14.765, 0.831, -15.5], [-4.903, 0.818, -15.445], [-9.794, 2.917, -15.391], [-1.758, 0.711, -15.307], [-17.904, 0.712, -15.353], [-16.357, 2.85, -15.362], [-3.323, 2.84, -15.292], [-6.468, 2.93, -15.369], [-13.147, 2.929, -15.403], [-11.498, 0.953, -15.358], [-8.09, 0.953, -15.34], [0.001, 2.762, -15.161], [0.008, 5.102, -14.123], [-3.46, 5.016, -14.106], [-16.187, 5.007, -14.157], [-17.858, 2.246, -13.901], [-1.775, 2.255, -13.871], [-9.803, 1.271, -13.969], [-7.137, 4.818, -13.94], [-12.478, 4.817, -13.965], [-13.498, 1.461, -13.843], [-6.139, 1.478, -13.79], [-9.816, 2.599, -11.956], [-15.703, 4.214, -11.853], [-3.928, 4.212, -11.814], [-13.765, 2.638, -11.759], [-5.869, 2.649, -11.714], [0.014, 4.382, -11.74], [-7.842, 4.06, -11.76], [-11.793, 4.056, -11.779], [-17.719, 2.883, -11.624], [-1.905, 2.888, -11.601], [-9.821, 1.367, -9.884], [-17.661, 1.436, -9.774], [-1.967, 1.434, -9.761], [-13.756, 1.356, -9.79], [-5.882, 1.353, -9.764], [-15.715, 5.619, -9.852], [-3.918, 5.625, -9.828], [-7.863, 5.593, -9.856], [-11.78, 5.588, -9.87], [0.013, 5.726, -9.76], [-9.824, 2.708, -7.901], [-13.746, 2.735, -7.854], [-5.897, 2.739, -7.838], [-1.967, 2.767, -7.809], [-17.668, 2.766, -7.817], [-15.707, 4.185, -7.873], [-3.931, 4.183, -7.86], [-19.643, 4.194, -7.859], [-11.778, 4.163, -7.885], [-7.868, 4.162, -7.878], [-15.709, 0.053, -5.898], [-17.679, 1.392, -5.884], [-11.782, 0.038, -5.908], [-13.745, 1.391, -5.893], [-7.868, 0.04, -5.905], [-9.825, 1.39, -5.909], [-3.935, 0.055, -5.893], [-5.902, 1.389, -5.887], [0.005, 0.054, -5.888], [-1.963, 1.391, -5.881], [-15.722, 4.171, -3.931], [-17.687, 2.732, -3.931], [-11.791, 4.171, -3.931], [-13.756, 2.732, -3.931], [-7.861, 4.171, -3.931], [-9.826, 2.732, -3.931], [-3.93, 4.171, -3.931], [-5.896, 2.732, -3.931], [0.0, 4.171, -3.931], [-1.965, 2.732, -3.931], [-15.722, 0.049, -1.965], [-17.687, 1.39, -1.965], [-11.791, 0.049, -1.965], [-13.756, 1.39, -1.965], [-7.861, 0.049, -1.965], [-9.826, 1.39, -1.965], [-3.93, 0.049, -1.965], [-5.896, 1.39, -1.965], [0.0, 0.049, -1.965], [-1.965, 1.39, -1.965], [-15.722, 4.171, 0.0], [-17.687, 2.732, 0.0], [-11.791, 4.171, 0.0], [-13.756, 2.732, 0.0], [-7.861, 4.171, 0.0], [-9.826, 2.732, 0.0], [-3.93, 4.171, 0.0], [-5.896, 2.732, 0.0], [0.0, 4.171, 0.0], [-1.965, 2.732, 0.0], [-15.722, 0.049, 1.965], [-17.687, 1.39, 1.965], [-11.791, 0.049, 1.965], [-13.756, 1.39, 1.965], [-7.861, 0.049, 1.965], [-9.826, 1.39, 1.965], [-3.93, 0.049, 1.965], [-5.896, 1.39, 1.965], [0.0, 0.049, 1.965], [-1.965, 1.39, 1.965], [-15.722, 4.171, 3.931], [-17.687, 2.732, 3.931], [-11.791, 4.171, 3.931], [-13.756, 2.732, 3.931], [-7.861, 4.171, 3.931], [-9.826, 2.732, 3.931], [-3.93, 4.171, 3.931], [-5.896, 2.732, 3.931], [0.0, 4.171, 3.931], [-1.965, 2.732, 3.931], [-15.721, 0.033, 5.909], [-17.689, 1.376, 5.876], [-11.798, 0.022, 5.922], [-13.759, 1.376, 5.892], [-7.885, 0.032, 5.912], [-9.842, 1.38, 5.904], [-3.953, 0.051, 5.885], [-5.92, 1.382, 5.882], [-0.004, 0.047, 5.885], [-1.977, 1.378, 5.869], [-3.96, 4.166, 7.838], [-19.663, 4.164, 7.839], [-7.899, 4.156, 7.892], [-15.736, 4.14, 7.875], [-11.806, 4.142, 7.908], [-1.986, 2.76, 7.783], [-5.932, 2.732, 7.83], [-17.697, 2.72, 7.821], [-13.77, 2.698, 7.862], [-9.851, 2.692, 7.892], [-3.942, 5.652, 9.76], [-0.054, 5.658, 9.76], [-2.0, 1.419, 9.72], [-7.899, 5.58, 9.881], [-15.773, 5.539, 9.873], [-5.924, 1.35, 9.758], [-17.721, 1.35, 9.757], [-11.824, 5.553, 9.912], [-13.813, 1.291, 9.785], [-9.858, 1.351, 9.871], [-17.815, 2.75, 11.626], [-2.006, 2.809, 11.6], [-5.836, 2.744, 11.628], [-3.938, 4.264, 11.726], [-0.074, 4.263, 11.716], [-7.839, 4.099, 11.839], [-13.83, 2.553, 11.759], [-15.805, 4.091, 11.86], [-11.845, 4.007, 11.837], [-9.821, 2.593, 11.924], [-9.999, 1.223, 13.87], [-13.706, 1.312, 13.823], [-18.117, 2.034, 13.869], [-2.037, 2.019, 13.84], [-5.623, 2.049, 13.901], [-12.85, 4.595, 13.994], [-10.221, 4.704, 14.354], [-7.27, 4.776, 14.124], [-16.434, 4.811, 14.153], [-3.836, 4.87, 14.114], [-0.235, 4.872, 14.097], [-0.285, 2.528, 15.117], [-3.786, 2.523, 15.133], [-11.846, 0.761, 15.344], [-2.031, 0.443, 15.24], [-5.557, 0.474, 15.333], [-7.121, 2.629, 15.364], [-18.177, 0.484, 15.316], [-16.606, 2.615, 15.328], [-13.438, 2.731, 15.424], [-8.611, 0.611, 15.5], [-10.131, 2.598, 15.49], [-14.965, 0.601, 15.475], [-2.03, 3.82, 15.911], [-11.696, 4.045, 16.123], [-5.406, 3.871, 16.07], [-8.687, 4.036, 16.202], [-18.308, 3.874, 16.039], [-15.042, 3.98, 16.226], [-3.708, 1.056, 16.834], [-0.343, 1.06, 16.827], [-13.382, 1.199, 17.049], [-7.014, 1.134, 17.037], [-16.666, 1.112, 16.985], [-10.255, 1.146, 17.089], [-3.65, 3.254, 17.658], [-0.387, 3.261, 17.64], [-13.406, 3.346, 17.908], [-6.973, 3.309, 17.848], [-16.733, 3.3, 17.815], [-2.021, 5.333, 17.712], [-10.237, 3.332, 17.967], [-5.318, 5.371, 17.831], [-18.37, 5.364, 17.802], [-11.837, 5.408, 17.996], [-15.035, 5.434, 17.962], [-8.619, 5.415, 18.018], [-11.839, 2.045, 18.942], [-15.093, 2.074, 18.841], [-18.424, 2.017, 18.71], [-2.012, 1.978, 18.651], [-5.268, 2.026, 18.728], [-8.58, 2.066, 18.891], [-10.217, 4.828, 19.649], [-13.481, 4.816, 19.623], [-16.778, 4.807, 19.487], [-0.404, 4.765, 19.36], [-3.625, 4.763, 19.378], [-6.891, 4.811, 19.532], [-10.189, 2.637, 20.503], [-13.517, 2.63, 20.494], [-16.814, 2.619, 20.393], [-0.413, 2.598, 20.328], [-3.615, 2.606, 20.339], [-6.849, 2.628, 20.416], [-11.861, 0.532, 20.598], [-15.171, 0.527, 20.511], [-18.453, 0.511, 20.413], [-2.016, 0.509, 20.39], [-5.208, 0.518, 20.433], [-8.516, 0.525, 20.539], [-11.862, 3.894, 21.477], [-15.195, 3.893, 21.418], [-18.459, 3.902, 21.306], [-2.004, 3.911, 21.295], [-5.207, 3.912, 21.361], [-8.501, 3.892, 21.421], [-10.178, 1.116, 22.162], [-13.543, 1.104, 22.168], [-16.844, 1.111, 22.09], [-0.401, 1.128, 22.047], [-3.594, 1.129, 22.066], [-6.848, 1.122, 22.103], [-10.171, 3.316, 23.038], [-13.546, 3.297, 23.047], [-16.876, 3.282, 23.004], [-0.394, 3.284, 22.956], [-3.57, 3.297, 22.984], [-6.844, 3.313, 23.007], [-11.852, 5.427, 23.138], [-15.219, 5.4, 23.102], [-18.473, 5.366, 23.037], [-1.983, 5.381, 23.026], [-5.204, 5.406, 23.069], [-8.505, 5.417, 23.086], [-11.839, 2.062, 23.979], [-15.22, 2.025, 23.991], [-18.471, 1.947, 24.003], [-1.964, 1.98, 23.988], [-5.222, 2.025, 23.956], [-8.508, 2.048, 23.97], [-10.145, 4.85, 24.694], [-13.514, 4.853, 24.694], [-16.865, 4.772, 24.708], [-0.382, 4.728, 24.702], [-3.593, 4.815, 24.686], [-6.899, 4.834, 24.68]]}}, {"contact_face": "(100)", "contact_strains_percent": [-0.1, -6.1], "area_angstrom2": 87.4, "formula": "As28Ga60Ni60P32Si50", "electron_barrier_eV": 0.97, "hole_barrier_eV": 0.83, "interface_energy_J_per_m2": 1.16, "k_mesh": [6, 2, 1], "largest_force_eV_per_angstrom": 0.097, "relaxation_settled": true, "thickest_mixed_layer_angstrom": 0.0, "contact_atoms": 110, "contact_atoms_over_3.6_angstrom_from_the_semiconductors": 70, "structure_from_the_learned_potential": {"lattice_angstrom": [[0.0, 5.561, 0.0], [-15.722, 0.0, 0.0], [2.338, 2.763, 43.934]], "species": ["Ni", "Ni", "Ni", "Ni", "Ni", "Ni", "Ni", "Ni", "Ni", "Ni", "Si", "Si", "Si", "Si", "Si", "Si", "Si", "Si", "Si", "Si", "Ni", "Ni", "Ni", "Ni", "Ni", "Ni", "Ni", "Ni", "Ni", "Ni", "Ga", "Ga", "Ga", "P", "P", "P", "Ga", "P", "Ga", "As", "Ga", "As", "As", "As", "Ga", "Ga", "P", "P", "P", "P", "Ga", "Ga", "Ga", "Ga", "Ga", "Ga", "Ga", "Ga", "As", "As", "As", "As", "Ga", "P", "Ga", "P", "Ga", "P", "Ga", "P", "As", "Ga", "As", "Ga", "As", "Ga", "As", "Ga", "Ga", "P", "Ga", "P", "Ga", "P", "Ga", "P", "As", "Ga", "As", "Ga", "As", "Ga", "As", "Ga", "Ga", "P", "Ga", "P", "Ga", "P", "Ga", "P", "As", "Ga", "As", "Ga", "As", "Ga", "As", "Ga", "Ga", "P", "Ga", "P", "Ga", "P", "Ga", "P", "As", "As", "As", "As", "Ga", "Ga", "Ga", "Ga", "Ga", "Ga", "Ga", "Ga", "P", "P", "P", "P", "Ga", "Ga", "As", "As", "As", "Ga", "As", "Ga", "P", "Ga", "P", "P", "P", "Ga", "Ga", "Ga", "Ni", "Ni", "Ni", "Ni", "Ni", "Ni", "Ni", "Ni", "Ni", "Ni", "Si", "Si", "Si", "Si", "Si", "Si", "Si", "Si", "Si", "Si", "Ni", "Ni", "Ni", "Ni", "Ni", "Ni", "Ni", "Ni", "Ni", "Ni", "Si", "Si", "Si", "Si", "Si", "Si", "Si", "Si", "Si", "Si", "Ni", "Ni", "Ni", "Ni", "Ni", "Ni", "Ni", "Ni", "Ni", "Ni", "Si", "Si", "Si", "Si", "Si", "Si", "Si", "Si", "Si", "Si", "Ni", "Ni", "Ni", "Ni", "Ni", "Ni", "Ni", "Ni", "Ni", "Ni", "Si", "Si", "Si", "Si", "Si", "Si", "Si", "Si", "Si", "Si"], "cartesian_positions_angstrom": [[-0.741, 5.541, -18.135], [-6.956, 5.527, -18.0], [-3.95, 5.526, -18.126], [-10.199, 5.486, -17.879], [-13.306, 5.477, -17.879], [-2.377, 3.465, -18.064], [-14.824, 3.425, -17.944], [-8.575, 3.441, -17.872], [-5.425, 3.464, -17.94], [-11.789, 3.403, -17.751], [-8.555, 1.266, -17.046], [-2.383, 1.302, -17.223], [-14.945, 1.274, -17.062], [-5.379, 1.316, -17.04], [-11.762, 1.221, -16.877], [-0.777, 4.121, -16.401], [-10.14, 4.024, -16.103], [-6.932, 4.129, -16.187], [-3.808, 4.199, -16.267], [-13.421, 3.99, -16.043], [-0.903, 0.658, -15.595], [-6.984, 0.749, -15.462], [-2.235, 2.766, -15.547], [-8.476, 2.746, -15.328], [-10.006, 0.606, -15.311], [-13.516, 0.59, -15.315], [-15.153, 2.701, -15.323], [-5.362, 2.794, -15.361], [-3.711, 0.837, -15.321], [-11.745, 2.665, -15.166], [-11.762, 5.014, -14.111], [-15.284, 4.949, -14.128], [-8.335, 4.907, -14.084], [-13.542, 2.21, -13.932], [-9.988, 2.181, -13.876], [-2.026, 1.358, -13.904], [-4.65, 4.686, -13.952], [-5.676, 1.29, -13.801], [-1.914, 2.644, -11.894], [-15.7, 4.183, -11.841], [-5.888, 2.557, -11.754], [-7.82, 4.132, -11.807], [-11.762, 4.329, -11.728], [-3.933, 4.011, -11.767], [-13.684, 2.848, -11.668], [-9.852, 2.83, -11.622], [-1.964, 1.377, -9.867], [-13.763, 1.415, -9.802], [-9.803, 1.391, -9.772], [-5.899, 1.317, -9.77], [-0.008, 5.626, -9.864], [-3.92, 5.569, -9.861], [-7.852, 5.575, -9.833], [-11.789, 5.695, -9.761], [-1.959, 2.72, -7.883], [-5.882, 2.722, -7.844], [-13.766, 2.755, -7.837], [-9.814, 2.741, -7.818], [-0.006, 4.179, -7.894], [-3.917, 4.155, -7.878], [-7.852, 4.155, -7.86], [-11.788, 4.173, -7.861], [-11.795, 0.045, -5.891], [-13.762, 1.389, -5.896], [-7.853, 0.043, -5.896], [-9.826, 1.38, -5.883], [-3.921, 0.036, -5.904], [-5.887, 1.381, -5.889], [-0.006, 0.04, -5.905], [-1.963, 1.39, -5.908], [-11.791, 4.171, -3.931], [-13.756, 2.732, -3.931], [-7.861, 4.171, -3.931], [-9.826, 2.732, -3.931], [-3.93, 4.171, -3.931], [-5.896, 2.732, -3.931], [0.0, 4.171, -3.931], [-1.965, 2.732, -3.931], [-11.791, 0.049, -1.965], [-13.756, 1.39, -1.965], [-7.861, 0.049, -1.965], [-9.826, 1.39, -1.965], [-3.93, 0.049, -1.965], [-5.896, 1.39, -1.965], [0.0, 0.049, -1.965], [-1.965, 1.39, -1.965], [-11.791, 4.171, 0.0], [-13.756, 2.732, 0.0], [-7.861, 4.171, 0.0], [-9.826, 2.732, 0.0], [-3.93, 4.171, 0.0], [-5.896, 2.732, 0.0], [0.0, 4.171, 0.0], [-1.965, 2.732, 0.0], [-11.791, 0.049, 1.965], [-13.756, 1.39, 1.965], [-7.861, 0.049, 1.965], [-9.826, 1.39, 1.965], [-3.93, 0.049, 1.965], [-5.896, 1.39, 1.965], [0.0, 0.049, 1.965], [-1.965, 1.39, 1.965], [-11.791, 4.171, 3.931], [-13.756, 2.732, 3.931], [-7.861, 4.171, 3.931], [-9.826, 2.732, 3.931], [-3.93, 4.171, 3.931], [-5.896, 2.732, 3.931], [0.0, 4.171, 3.931], [-1.965, 2.732, 3.931], [-11.804, 0.038, 5.905], [-13.761, 1.386, 5.905], [-7.87, 0.043, 5.892], [-9.837, 1.385, 5.892], [-3.928, 0.039, 5.9], [-5.9, 1.378, 5.882], [0.002, 0.032, 5.907], [-1.963, 1.378, 5.889], [-7.866, 4.168, 7.86], [-3.931, 4.151, 7.866], [-15.721, 4.152, 7.882], [-11.809, 4.174, 7.891], [-5.892, 2.736, 7.818], [-9.846, 2.752, 7.831], [-1.963, 2.716, 7.849], [-13.763, 2.716, 7.879], [-7.871, 5.691, 9.759], [-3.936, 5.569, 9.842], [-15.731, 5.564, 9.867], [-11.818, 5.62, 9.858], [-1.986, 1.314, 9.778], [-5.884, 1.386, 9.773], [-9.848, 1.405, 9.789], [-13.775, 1.37, 9.859], [-5.933, 2.821, 11.629], [-9.771, 2.838, 11.65], [-0.022, 4.004, 11.778], [-7.846, 4.314, 11.72], [-3.903, 4.125, 11.821], [-1.974, 2.546, 11.768], [-11.792, 4.163, 11.826], [-13.73, 2.628, 11.89], [-1.77, 1.279, 13.823], [-0.749, 4.661, 13.969], [-13.86, 1.327, 13.886], [-6.062, 2.171, 13.881], [-9.626, 2.194, 13.906], [-4.406, 4.901, 14.103], [-11.37, 4.943, 14.101], [-7.845, 5.002, 14.098], [-7.836, 2.65, 15.145], [-15.548, 0.832, 15.318], [-1.471, 2.781, 15.393], [-9.605, 0.578, 15.287], [-11.247, 2.685, 15.286], [-6.097, 0.593, 15.306], [-4.547, 2.726, 15.34], [-14.05, 2.754, 15.522], [-3.056, 0.728, 15.5], [-12.711, 0.651, 15.565], [-9.518, 3.977, 16.005], [-15.619, 4.179, 16.276], [-6.229, 4.006, 16.083], [-3.03, 4.114, 16.24], [-12.584, 4.112, 16.36], [-7.866, 1.206, 16.853], [-1.466, 1.297, 17.081], [-11.033, 1.264, 17.031], [-14.177, 1.29, 17.199], [-4.658, 1.249, 17.059], [-7.897, 3.388, 17.718], [-1.498, 3.447, 17.974], [-4.705, 3.423, 17.889], [-10.914, 3.41, 17.914], [-14.153, 3.45, 18.045], [-9.409, 5.459, 17.851], [-6.316, 5.467, 17.868], [-15.721, 5.511, 18.127], [-3.067, 5.52, 18.036], [-12.537, 5.521, 18.106], [-3.137, 2.148, 18.952], [-6.343, 2.088, 18.806], [-9.35, 2.038, 18.85], [-12.496, 2.154, 18.99], [-15.706, 2.121, 19.052], [-1.579, 4.884, 19.747], [-4.781, 4.887, 19.604], [-7.855, 4.8, 19.532], [-10.876, 4.873, 19.656], [-14.09, 4.898, 19.766], [-1.593, 2.727, 20.634], [-4.843, 2.721, 20.553], [-7.82, 2.703, 20.565], [-10.853, 2.715, 20.596], [-14.063, 2.726, 20.657], [-3.22, 0.641, 20.643], [-6.375, 0.635, 20.588], [-9.298, 0.637, 20.636], [-12.451, 0.638, 20.685], [-15.693, 0.63, 20.734], [-3.245, 4.021, 21.544], [-6.346, 4.087, 21.6], [-9.318, 4.07, 21.591], [-12.435, 4.03, 21.605], [-15.688, 4.013, 21.622], [-1.616, 1.229, 22.315], [-4.822, 1.278, 22.3], [-7.834, 1.299, 22.376], [-10.864, 1.274, 22.34], [-14.044, 1.234, 22.352], [-1.631, 3.411, 23.195], [-4.777, 3.423, 23.268], [-7.866, 3.419, 23.361], [-10.854, 3.413, 23.285], [-14.048, 3.415, 23.248], [-3.239, 5.496, 23.256], [-6.32, 5.494, 23.382], [-9.356, 5.486, 23.375], [-12.425, 5.497, 23.327], [-15.699, 5.515, 23.293], [-3.193, 2.068, 24.194], [-6.294, 2.092, 24.342], [-9.391, 2.035, 24.385], [-12.449, 2.1, 24.261], [-15.716, 2.136, 24.161], [-1.618, 4.901, 24.877], [-4.685, 4.899, 25.01], [-7.865, 4.88, 25.124], [-10.914, 4.819, 25.063], [-14.089, 4.946, 24.924]]}, "structure_relaxed_in_r2scan": {"lattice_angstrom": [[0.0, 5.561, 0.0], [-15.722, 0.0, 0.0], [2.322, 2.759, 43.919]], "species": ["Ni", "Ni", "Ni", "Ni", "Ni", "Ni", "Ni", "Ni", "Ni", "Ni", "Si", "Si", "Si", "Si", "Si", "Si", "Si", "Si", "Si", "Si", "Ni", "Ni", "Ni", "Ni", "Ni", "Ni", "Ni", "Ni", "Ni", "Ni", "Ga", "Ga", "Ga", "P", "P", "P", "Ga", "P", "Ga", "As", "Ga", "As", "As", "As", "Ga", "Ga", "P", "P", "P", "P", "Ga", "Ga", "Ga", "Ga", "Ga", "Ga", "Ga", "Ga", "As", "As", "As", "As", "Ga", "P", "Ga", "P", "Ga", "P", "Ga", "P", "As", "Ga", "As", "Ga", "As", "Ga", "As", "Ga", "Ga", "P", "Ga", "P", "Ga", "P", "Ga", "P", "As", "Ga", "As", "Ga", "As", "Ga", "As", "Ga", "Ga", "P", "Ga", "P", "Ga", "P", "Ga", "P", "As", "Ga", "As", "Ga", "As", "Ga", "As", "Ga", "Ga", "P", "Ga", "P", "Ga", "P", "Ga", "P", "As", "As", "As", "As", "Ga", "Ga", "Ga", "Ga", "Ga", "Ga", "Ga", "Ga", "P", "P", "P", "P", "Ga", "Ga", "As", "As", "As", "Ga", "As", "Ga", "P", "Ga", "P", "P", "P", "Ga", "Ga", "Ga", "Ni", "Ni", "Ni", "Ni", "Ni", "Ni", "Ni", "Ni", "Ni", "Ni", "Si", "Si", "Si", "Si", "Si", "Si", "Si", "Si", "Si", "Si", "Ni", "Ni", "Ni", "Ni", "Ni", "Ni", "Ni", "Ni", "Ni", "Ni", "Si", "Si", "Si", "Si", "Si", "Si", "Si", "Si", "Si", "Si", "Ni", "Ni", "Ni", "Ni", "Ni", "Ni", "Ni", "Ni", "Ni", "Ni", "Si", "Si", "Si", "Si", "Si", "Si", "Si", "Si", "Si", "Si", "Ni", "Ni", "Ni", "Ni", "Ni", "Ni", "Ni", "Ni", "Ni", "Ni", "Si", "Si", "Si", "Si", "Si", "Si", "Si", "Si", "Si", "Si"], "cartesian_positions_angstrom": [[-0.758, 5.553, -18.118], [-6.936, 5.526, -17.982], [-3.91, 5.538, -18.121], [-10.167, 5.477, -17.841], [-13.269, 5.481, -17.89], [-2.36, 3.469, -18.061], [-14.828, 3.434, -17.929], [-8.559, 3.428, -17.834], [-5.395, 3.476, -17.938], [-11.739, 3.404, -17.741], [-8.511, 1.25, -16.994], [-2.378, 1.32, -17.156], [-14.921, 1.276, -17.078], [-5.352, 1.343, -17.066], [-11.739, 1.234, -16.879], [-0.79, 4.134, -16.362], [-10.131, 4.006, -16.045], [-6.923, 4.106, -16.191], [-3.754, 4.219, -16.251], [-13.381, 3.996, -16.063], [-0.837, 0.683, -15.583], [-6.868, 0.7, -15.43], [-2.242, 2.76, -15.484], [-8.469, 2.721, -15.31], [-10.025, 0.603, -15.327], [-13.485, 0.587, -15.36], [-15.087, 2.724, -15.369], [-5.328, 2.825, -15.396], [-3.789, 0.838, -15.307], [-11.753, 2.65, -15.151], [-11.766, 4.986, -14.126], [-15.235, 4.916, -14.161], [-8.354, 4.909, -14.116], [-13.581, 2.136, -13.916], [-9.984, 2.13, -13.862], [-2.062, 1.255, -13.904], [-4.76, 4.684, -13.988], [-5.655, 1.42, -13.78], [-1.952, 2.667, -11.952], [-15.712, 4.181, -11.867], [-5.918, 2.6, -11.704], [-7.864, 4.158, -11.814], [-11.789, 4.312, -11.741], [-3.977, 4.055, -11.781], [-13.713, 2.821, -11.645], [-9.873, 2.817, -11.599], [-1.978, 1.404, -9.893], [-13.777, 1.4, -9.782], [-9.822, 1.388, -9.751], [-5.917, 1.327, -9.75], [-0.028, 5.626, -9.89], [-3.927, 5.597, -9.876], [-7.873, 5.584, -9.83], [-11.803, 5.68, -9.77], [-1.968, 2.722, -7.898], [-5.888, 2.73, -7.838], [-13.78, 2.752, -7.836], [-9.823, 2.741, -7.81], [-0.02, 4.187, -7.902], [-3.923, 4.169, -7.887], [-7.86, 4.16, -7.855], [-11.798, 4.169, -7.857], [-11.8, 0.047, -5.894], [-13.767, 1.389, -5.89], [-7.855, 0.047, -5.896], [-9.828, 1.379, -5.876], [-3.922, 0.039, -5.908], [-5.888, 1.385, -5.883], [-0.012, 0.042, -5.91], [-1.967, 1.396, -5.91], [-11.791, 4.171, -3.931], [-13.756, 2.732, -3.931], [-7.861, 4.171, -3.931], [-9.826, 2.732, -3.931], [-3.93, 4.171, -3.931], [-5.896, 2.732, -3.931], [0.0, 4.171, -3.931], [-1.965, 2.732, -3.931], [-11.791, 0.049, -1.965], [-13.756, 1.39, -1.965], [-7.861, 0.049, -1.965], [-9.826, 1.39, -1.965], [-3.93, 0.049, -1.965], [-5.896, 1.39, -1.965], [0.0, 0.049, -1.965], [-1.965, 1.39, -1.965], [-11.791, 4.171, 0.0], [-13.756, 2.732, 0.0], [-7.861, 4.171, 0.0], [-9.826, 2.732, 0.0], [-3.93, 4.171, 0.0], [-5.896, 2.732, 0.0], [0.0, 4.171, 0.0], [-1.965, 2.732, 0.0], [-11.791, 0.049, 1.965], [-13.756, 1.39, 1.965], [-7.861, 0.049, 1.965], [-9.826, 1.39, 1.965], [-3.93, 0.049, 1.965], [-5.896, 1.39, 1.965], [0.0, 0.049, 1.965], [-1.965, 1.39, 1.965], [-11.791, 4.171, 3.931], [-13.756, 2.732, 3.931], [-7.861, 4.171, 3.931], [-9.826, 2.732, 3.931], [-3.93, 4.171, 3.931], [-5.896, 2.732, 3.931], [0.0, 4.171, 3.931], [-1.965, 2.732, 3.931], [-11.809, 0.04, 5.909], [-13.764, 1.392, 5.909], [-7.873, 0.044, 5.894], [-9.841, 1.385, 5.887], [-3.928, 0.044, 5.899], [-5.901, 1.376, 5.876], [0.002, 0.036, 5.91], [-1.963, 1.383, 5.886], [-7.873, 4.162, 7.854], [-3.936, 4.154, 7.857], [-15.724, 4.162, 7.888], [-11.819, 4.179, 7.895], [-5.898, 2.734, 7.812], [-9.856, 2.747, 7.832], [-1.966, 2.721, 7.846], [-13.77, 2.715, 7.896], [-7.878, 5.673, 9.766], [-3.95, 5.571, 9.837], [-15.734, 5.582, 9.88], [-11.83, 5.617, 9.879], [-1.998, 1.319, 9.762], [-5.898, 1.379, 9.752], [-9.855, 1.39, 9.775], [-13.782, 1.389, 9.886], [-5.949, 2.806, 11.602], [-9.79, 2.816, 11.63], [-0.062, 4.035, 11.787], [-7.864, 4.302, 11.734], [-3.939, 4.144, 11.824], [-2.001, 2.573, 11.734], [-11.796, 4.165, 11.849], [-13.76, 2.651, 11.939], [-1.763, 1.378, 13.818], [-0.829, 4.657, 14.0], [-13.892, 1.246, 13.893], [-6.057, 2.112, 13.864], [-9.651, 2.128, 13.894], [-4.444, 4.877, 14.128], [-11.329, 4.911, 14.134], [-7.838, 4.977, 14.117], [-7.834, 2.633, 15.144], [-15.598, 0.818, 15.324], [-1.444, 2.804, 15.421], [-9.576, 0.572, 15.33], [-11.185, 2.705, 15.323], [-6.109, 0.586, 15.332], [-4.571, 2.712, 15.335], [-14.059, 2.745, 15.48], [-3.007, 0.691, 15.468], [-12.662, 0.666, 15.558], [-9.481, 3.978, 16.014], [-15.581, 4.188, 16.268], [-6.236, 3.993, 16.073], [-3.032, 4.095, 16.232], [-12.594, 4.117, 16.332], [-7.848, 1.214, 16.867], [-1.456, 1.315, 17.085], [-11.017, 1.267, 17.037], [-14.173, 1.303, 17.156], [-4.635, 1.241, 17.031], [-7.889, 3.38, 17.737], [-1.492, 3.454, 17.971], [-4.681, 3.417, 17.86], [-10.912, 3.418, 17.898], [-14.134, 3.451, 18.043], [-9.388, 5.457, 17.854], [-6.299, 5.46, 17.862], [-15.705, 5.522, 18.119], [-3.049, 5.518, 18.018], [-12.543, 5.529, 18.097], [-3.132, 2.143, 18.952], [-6.317, 2.091, 18.827], [-9.357, 2.047, 18.88], [-12.484, 2.156, 18.983], [-15.69, 2.136, 19.065], [-1.574, 4.899, 19.738], [-4.766, 4.881, 19.579], [-7.85, 4.831, 19.531], [-10.873, 4.876, 19.634], [-14.079, 4.914, 19.758], [-1.6, 2.731, 20.632], [-4.818, 2.726, 20.562], [-7.818, 2.722, 20.567], [-10.867, 2.727, 20.619], [-14.035, 2.734, 20.652], [-3.229, 0.638, 20.652], [-6.341, 0.638, 20.611], [-9.322, 0.642, 20.67], [-12.43, 0.641, 20.687], [-15.681, 0.636, 20.741], [-3.239, 4.028, 21.547], [-6.322, 4.088, 21.574], [-9.327, 4.072, 21.585], [-12.435, 4.043, 21.614], [-15.677, 4.007, 21.597], [-1.61, 1.228, 22.308], [-4.807, 1.276, 22.309], [-7.82, 1.312, 22.359], [-10.872, 1.274, 22.363], [-14.036, 1.242, 22.341], [-1.615, 3.413, 23.169], [-4.802, 3.42, 23.251], [-7.829, 3.422, 23.308], [-10.854, 3.42, 23.276], [-14.051, 3.416, 23.239], [-3.228, 5.499, 23.254], [-6.327, 5.507, 23.36], [-9.324, 5.501, 23.352], [-12.444, 5.51, 23.331], [-15.683, 5.518, 23.272], [-3.185, 2.087, 24.192], [-6.298, 2.088, 24.364], [-9.36, 2.055, 24.386], [-12.459, 2.115, 24.274], [-15.717, 2.142, 24.149], [-1.598, 4.908, 24.848], [-4.694, 4.901, 24.994], [-7.849, 4.861, 25.098], [-10.902, 4.852, 25.034], [-14.104, 4.944, 24.922]]}}, {"contact_face": "(110)", "contact_strains_percent": [-0.1, -3.4], "area_angstrom2": 65.6, "formula": "As21Ga44Ni38P24Si32", "electron_barrier_eV": 1.17, "hole_barrier_eV": 0.64, "interface_energy_J_per_m2": 1.14, "rough_electron_barriers_at_the_semiconductors_upper_and_lower_faces_from_the_field_in_its_middle_eV": [1.23, 1.1], "k_mesh": [6, 2, 1], "largest_force_eV_per_angstrom": 0.064, "relaxation_settled": true, "thickest_mixed_layer_angstrom": 0.0, "contact_atoms": 70, "contact_atoms_over_3.6_angstrom_from_the_semiconductors": 39, "structure_from_the_learned_potential": {"lattice_angstrom": [[0.0, 5.561, 0.0], [-11.791, 0.0, 0.0], [-4.489, 2.594, 41.185]], "species": ["Ni", "Ni", "Ni", "Ni", "Si", "Si", "Si", "Si", "Ni", "Ni", "Ni", "Ni", "Si", "Si", "Si", "Si", "Ni", "Ni", "Ni", "Ni", "Ni", "P", "Ni", "Ga", "P", "Ga", "Ga", "P", "Ga", "As", "Ga", "As", "As", "Ga", "P", "P", "Ga", "Ga", "P", "Ga", "Ga", "Ga", "Ga", "As", "As", "As", "Ga", "P", "Ga", "P", "Ga", "P", "As", "Ga", "As", "Ga", "As", "Ga", "Ga", "P", "Ga", "P", "Ga", "P", "As", "Ga", "As", "Ga", "As", "Ga", "Ga", "P", "Ga", "P", "Ga", "P", "As", "Ga", "As", "Ga", "As", "Ga", "Ga", "P", "Ga", "P", "Ga", "P", "As", "As", "As", "Ga", "Ga", "Ga", "Ga", "Ga", "P", "P", "Ga", "P", "As", "Ga", "As", "Ga", "Ga", "As", "Ga", "P", "P", "P", "Ga", "Ni", "Ni", "Ni", "Ni", "Si", "Si", "Si", "Si", "Ni", "Ni", "Ni", "Ni", "Si", "Si", "Si", "Si", "Ni", "Ni", "Ni", "Ni", "Si", "Si", "Si", "Si", "Ni", "Ni", "Ni", "Ni", "Si", "Si", "Si", "Si", "Ni", "Ni", "Ni", "Ni", "Si", "Si", "Si", "Si", "Ni", "Ni", "Ni", "Ni", "Si", "Si", "Si", "Si"], "cartesian_positions_angstrom": [[-4.676, 5.746, -18.074], [-10.546, 5.674, -18.047], [-7.71, 2.928, -18.074], [-1.802, 2.889, -17.96], [-8.346, 0.733, -17.625], [-2.506, 0.678, -17.457], [-0.164, 1.587, -17.104], [-6.083, 1.694, -17.02], [-6.698, 5.052, -16.745], [-3.928, 2.291, -16.727], [-0.805, 4.961, -16.608], [-9.767, 2.213, -16.599], [-10.451, 4.352, -16.175], [-4.47, 4.516, -16.157], [-8.102, 3.577, -15.794], [-2.251, 3.408, -15.634], [-8.886, 5.708, -15.46], [-2.716, 5.609, -15.2], [-0.053, 2.876, -15.218], [-5.943, 3.189, -15.168], [-3.815, 2.106, -14.284], [-10.184, 1.593, -14.257], [-7.992, 2.0, -14.186], [-0.115, 5.335, -14.131], [-1.685, 1.728, -13.998], [-7.166, 5.143, -13.925], [-4.485, 5.251, -13.714], [-5.882, 1.704, -13.538], [-9.803, 2.698, -12.025], [-11.767, 4.203, -11.939], [-1.93, 2.741, -11.828], [-7.835, 4.154, -11.787], [-3.943, 4.133, -11.659], [-5.912, 2.725, -11.441], [-9.83, 1.432, -9.942], [-1.935, 1.399, -9.861], [-11.76, 5.619, -9.928], [-7.912, 5.608, -9.825], [-5.904, 1.307, -9.636], [-3.889, 5.629, -9.755], [-9.836, 2.729, -7.912], [-1.933, 2.737, -7.874], [-5.9, 2.75, -7.772], [-11.778, 4.195, -7.927], [-7.881, 4.165, -7.86], [-3.907, 4.154, -7.826], [-7.882, 0.046, -5.894], [-9.836, 1.398, -5.923], [-3.912, 0.052, -5.882], [-5.898, 1.37, -5.859], [0.009, 0.034, -5.914], [-1.947, 1.391, -5.907], [-7.861, 4.171, -3.931], [-9.826, 2.732, -3.931], [-3.93, 4.171, -3.931], [-5.896, 2.732, -3.931], [0.0, 4.171, -3.931], [-1.965, 2.732, -3.931], [-7.861, 0.049, -1.965], [-9.826, 1.39, -1.965], [-3.93, 0.049, -1.965], [-5.896, 1.39, -1.965], [0.0, 0.049, -1.965], [-1.965, 1.39, -1.965], [-7.861, 4.171, 0.0], [-9.826, 2.732, 0.0], [-3.93, 4.171, 0.0], [-5.896, 2.732, 0.0], [0.0, 4.171, 0.0], [-1.965, 2.732, 0.0], [-7.861, 0.049, 1.965], [-9.826, 1.39, 1.965], [-3.93, 0.049, 1.965], [-5.896, 1.39, 1.965], [0.0, 0.049, 1.965], [-1.965, 1.39, 1.965], [-7.861, 4.171, 3.931], [-9.826, 2.732, 3.931], [-3.93, 4.171, 3.931], [-5.896, 2.732, 3.931], [0.0, 4.171, 3.931], [-1.965, 2.732, 3.931], [-7.868, 0.04, 5.901], [-9.832, 1.385, 5.893], [-3.935, 0.047, 5.891], [-5.904, 1.386, 5.892], [-0.001, 0.035, 5.92], [-1.964, 1.38, 5.88], [-3.926, 4.159, 7.841], [-7.878, 4.168, 7.871], [-11.795, 4.174, 7.917], [-5.902, 2.738, 7.851], [-1.953, 2.724, 7.835], [-9.848, 2.731, 7.854], [-3.909, 5.598, 9.806], [-7.911, 5.642, 9.821], [-5.905, 1.359, 9.8], [-1.944, 1.374, 9.781], [-11.795, 5.577, 9.942], [-9.87, 1.412, 9.832], [-3.881, 4.068, 11.709], [-5.934, 2.787, 11.68], [-7.929, 4.176, 11.76], [-1.836, 2.685, 11.752], [-9.952, 2.765, 11.79], [-11.802, 4.308, 12.086], [-3.682, 5.479, 13.636], [-1.764, 1.226, 13.629], [-9.992, 1.356, 13.73], [-6.313, 1.756, 13.778], [-8.057, 5.514, 13.797], [-11.715, 5.531, 14.322], [-8.554, 2.784, 14.735], [-2.634, 2.804, 14.848], [-5.737, 5.524, 14.858], [-0.567, 3.445, 15.086], [-6.417, 3.418, 15.293], [-10.043, 4.354, 15.457], [-4.133, 4.205, 15.717], [-10.686, 2.094, 15.839], [-4.805, 2.045, 16.155], [-7.897, 4.852, 16.144], [-1.958, 4.847, 16.135], [-2.632, 1.439, 16.593], [-8.557, 1.48, 16.611], [-0.247, 0.528, 16.788], [-6.22, 0.527, 17.062], [-0.936, 2.723, 17.382], [-6.888, 2.734, 17.497], [-9.921, 5.506, 17.489], [-4.013, 5.517, 17.574], [-4.705, 3.302, 18.064], [-10.564, 3.285, 17.888], [-2.318, 4.224, 18.365], [-8.241, 4.276, 18.422], [-3.007, 2.047, 18.902], [-8.918, 2.068, 18.886], [-0.144, 4.83, 18.834], [-6.054, 4.841, 18.994], [-0.818, 1.453, 19.319], [-6.749, 1.484, 19.442], [-4.385, 0.546, 19.859], [-10.274, 0.509, 19.789], [-5.069, 2.725, 20.342], [-10.963, 2.722, 20.234], [-2.192, 5.505, 20.294], [-8.101, 5.511, 20.366], [-2.89, 3.327, 20.825], [-8.796, 3.318, 20.83], [-0.512, 4.26, 21.159], [-6.438, 4.255, 21.285], [-1.225, 2.048, 21.644], [-7.106, 2.075, 21.73], [-10.144, 4.857, 21.771], [-4.254, 4.82, 21.774], [-10.834, 1.508, 22.199], [-4.943, 1.459, 22.29], [-2.574, 0.505, 22.616], [-8.478, 0.574, 22.616]]}, "structure_relaxed_in_r2scan": {"lattice_angstrom": [[0.0, 5.561, 0.0], [-11.791, 0.0, 0.0], [-4.474, 2.611, 41.178]], "species": ["Ni", "Ni", "Ni", "Ni", "Si", "Si", "Si", "Si", "Ni", "Ni", "Ni", "Ni", "Si", "Si", "Si", "Si", "Ni", "Ni", "Ni", "Ni", "Ni", "P", "Ni", "Ga", "P", "Ga", "Ga", "P", "Ga", "As", "Ga", "As", "As", "Ga", "P", "P", "Ga", "Ga", "P", "Ga", "Ga", "Ga", "Ga", "As", "As", "As", "Ga", "P", "Ga", "P", "Ga", "P", "As", "Ga", "As", "Ga", "As", "Ga", "Ga", "P", "Ga", "P", "Ga", "P", "As", "Ga", "As", "Ga", "As", "Ga", "Ga", "P", "Ga", "P", "Ga", "P", "As", "Ga", "As", "Ga", "As", "Ga", "Ga", "P", "Ga", "P", "Ga", "P", "As", "As", "As", "Ga", "Ga", "Ga", "Ga", "Ga", "P", "P", "Ga", "P", "As", "Ga", "As", "Ga", "Ga", "As", "Ga", "P", "P", "P", "Ga", "Ni", "Ni", "Ni", "Ni", "Si", "Si", "Si", "Si", "Ni", "Ni", "Ni", "Ni", "Si", "Si", "Si", "Si", "Ni", "Ni", "Ni", "Ni", "Si", "Si", "Si", "Si", "Ni", "Ni", "Ni", "Ni", "Si", "Si", "Si", "Si", "Ni", "Ni", "Ni", "Ni", "Si", "Si", "Si", "Si", "Ni", "Ni", "Ni", "Ni", "Si", "Si", "Si", "Si"], "cartesian_positions_angstrom": [[-4.669, 5.733, -18.045], [-10.554, 5.656, -18.082], [-7.706, 2.911, -18.074], [-1.789, 2.888, -17.931], [-8.35, 0.701, -17.616], [-2.491, 0.678, -17.455], [-0.143, 1.573, -17.118], [-6.092, 1.695, -17.016], [-6.679, 5.056, -16.721], [-3.928, 2.279, -16.697], [-0.791, 4.956, -16.603], [-9.751, 2.183, -16.581], [-10.456, 4.311, -16.214], [-4.458, 4.49, -16.146], [-8.109, 3.585, -15.797], [-2.256, 3.407, -15.615], [-8.913, 5.657, -15.476], [-2.715, 5.594, -15.211], [-0.066, 2.857, -15.232], [-5.946, 3.201, -15.164], [-3.83, 2.075, -14.268], [-10.178, 1.572, -14.238], [-7.993, 1.934, -14.303], [-0.128, 5.334, -14.166], [-1.7, 1.743, -13.978], [-7.2, 5.136, -13.898], [-4.509, 5.242, -13.728], [-5.92, 1.715, -13.54], [-9.797, 2.691, -12.037], [-11.761, 4.218, -11.941], [-1.933, 2.766, -11.814], [-7.836, 4.163, -11.752], [-3.951, 4.153, -11.652], [-5.911, 2.744, -11.441], [-9.825, 1.444, -9.941], [-1.936, 1.415, -9.854], [-11.76, 5.632, -9.927], [-7.905, 5.626, -9.815], [-5.899, 1.324, -9.64], [-3.89, 5.644, -9.75], [-9.839, 2.733, -7.915], [-1.93, 2.741, -7.871], [-5.9, 2.754, -7.772], [-11.778, 4.203, -7.926], [-7.881, 4.172, -7.858], [-3.905, 4.16, -7.828], [-7.88, 0.05, -5.894], [-9.835, 1.402, -5.922], [-3.912, 0.056, -5.884], [-5.897, 1.376, -5.857], [0.009, 0.039, -5.914], [-1.946, 1.395, -5.904], [-7.861, 4.171, -3.931], [-9.826, 2.732, -3.931], [-3.93, 4.171, -3.931], [-5.896, 2.732, -3.931], [0.0, 4.171, -3.931], [-1.965, 2.732, -3.931], [-7.861, 0.049, -1.965], [-9.826, 1.39, -1.965], [-3.93, 0.049, -1.965], [-5.896, 1.39, -1.965], [0.0, 0.049, -1.965], [-1.965, 1.39, -1.965], [-7.861, 4.171, 0.0], [-9.826, 2.732, 0.0], [-3.93, 4.171, 0.0], [-5.896, 2.732, 0.0], [0.0, 4.171, 0.0], [-1.965, 2.732, 0.0], [-7.861, 0.049, 1.965], [-9.826, 1.39, 1.965], [-3.93, 0.049, 1.965], [-5.896, 1.39, 1.965], [0.0, 0.049, 1.965], [-1.965, 1.39, 1.965], [-7.861, 4.171, 3.931], [-9.826, 2.732, 3.931], [-3.93, 4.171, 3.931], [-5.896, 2.732, 3.931], [0.0, 4.171, 3.931], [-1.965, 2.732, 3.931], [-7.863, 0.042, 5.9], [-9.827, 1.384, 5.89], [-3.933, 0.049, 5.888], [-5.899, 1.388, 5.89], [0.004, 0.037, 5.918], [-1.961, 1.38, 5.874], [-3.924, 4.156, 7.832], [-7.874, 4.163, 7.866], [-11.788, 4.169, 7.907], [-5.899, 2.731, 7.854], [-1.95, 2.724, 7.823], [-9.842, 2.724, 7.852], [-3.898, 5.602, 9.787], [-7.905, 5.634, 9.813], [-5.9, 1.351, 9.798], [-1.932, 1.369, 9.755], [-11.785, 5.571, 9.931], [-9.861, 1.406, 9.826], [-3.852, 4.041, 11.656], [-5.914, 2.781, 11.676], [-7.912, 4.173, 11.756], [-1.81, 2.659, 11.729], [-9.935, 2.754, 11.793], [-11.789, 4.301, 12.066], [-3.708, 5.449, 13.587], [-1.808, 1.218, 13.61], [-9.972, 1.351, 13.74], [-6.289, 1.779, 13.798], [-8.033, 5.521, 13.799], [-11.736, 5.545, 14.33], [-8.546, 2.794, 14.784], [-2.628, 2.801, 14.849], [-5.726, 5.552, 14.898], [-0.578, 3.45, 15.104], [-6.411, 3.452, 15.291], [-10.056, 4.364, 15.483], [-4.111, 4.207, 15.693], [-10.699, 2.095, 15.833], [-4.826, 2.068, 16.154], [-7.9, 4.873, 16.151], [-1.953, 4.854, 16.144], [-2.639, 1.436, 16.568], [-8.574, 1.482, 16.631], [-0.248, 0.534, 16.796], [-6.233, 0.545, 17.087], [-0.947, 2.719, 17.392], [-6.914, 2.754, 17.49], [-9.926, 5.501, 17.503], [-4.035, 5.52, 17.546], [-4.723, 3.31, 18.054], [-10.574, 3.281, 17.876], [-2.323, 4.239, 18.348], [-8.246, 4.293, 18.448], [-3.029, 2.048, 18.876], [-8.933, 2.077, 18.897], [-0.146, 4.836, 18.839], [-6.054, 4.845, 19.019], [-0.829, 1.454, 19.296], [-6.76, 1.5, 19.437], [-4.38, 0.554, 19.846], [-10.277, 0.505, 19.798], [-5.077, 2.736, 20.334], [-10.977, 2.713, 20.214], [-2.177, 5.5, 20.293], [-8.098, 5.525, 20.39], [-2.886, 3.319, 20.794], [-8.808, 3.321, 20.839], [-0.495, 4.263, 21.163], [-6.443, 4.264, 21.31], [-1.219, 2.054, 21.625], [-7.107, 2.082, 21.723], [-10.13, 4.875, 21.787], [-4.249, 4.821, 21.743], [-10.829, 1.542, 22.209], [-4.937, 1.466, 22.278], [-2.557, 0.489, 22.6], [-8.454, 0.574, 22.637]]}}, {"contact_face": "(100)", "contact_strains_percent": [1.9, -4.1], "area_angstrom2": 109.3, "formula": "As37Ga75Ni84P39Si72", "electron_barrier_eV": 0.9, "hole_barrier_eV": 0.91, "interface_energy_J_per_m2": 1.4, "k_mesh": [4, 2, 1], "largest_force_eV_per_angstrom": 0.075, "relaxation_settled": true, "thickest_mixed_layer_angstrom": 0.0, "contact_atoms": 156, "contact_atoms_over_3.6_angstrom_from_the_semiconductors": 108, "structure_from_the_learned_potential": {"lattice_angstrom": [[-7.861, 5.561, 0.0], [-3.93, -11.122, 0.0], [-2.964, 4.712, 46.456]], "species": ["Ni", "Ni", "Ni", "Ni", "Ni", "Ni", "Ni", "Ni", "Ni", "Ni", "Ni", "Ni", "Si", "Si", "Si", "Si", "Si", "Si", "Si", "Si", "Si", "Si", "Si", "Si", "Ni", "Ni", "Ni", "Ni", "Ni", "Ni", "Ni", "Ni", "Ni", "Ni", "Ni", "Ni", "P", "P", "Ga", "As", "Ga", "Ga", "P", "P", "Ga", "Ga", "As", "Ga", "Ga", "As", "Ga", "Ga", "As", "Ga", "As", "As", "P", "P", "P", "Ga", "P", "Ga", "P", "Ga", "Ga", "Ga", "Ga", "Ga", "Ga", "Ga", "Ga", "As", "As", "As", "As", "As", "Ga", "P", "Ga", "P", "Ga", "P", "Ga", "P", "Ga", "P", "As", "Ga", "As", "Ga", "As", "Ga", "As", "Ga", "As", "Ga", "Ga", "P", "Ga", "P", "Ga", "P", "Ga", "P", "Ga", "P", "As", "Ga", "As", "Ga", "As", "Ga", "As", "Ga", "As", "Ga", "Ga", "P", "Ga", "P", "Ga", "P", "Ga", "P", "Ga", "P", "As", "Ga", "As", "Ga", "As", "Ga", "As", "Ga", "As", "Ga", "Ga", "P", "Ga", "P", "Ga", "P", "Ga", "P", "Ga", "P", "As", "As", "As", "As", "As", "Ga", "Ga", "Ga", "Ga", "Ga", "Ga", "Ga", "P", "Ga", "Ga", "Ga", "P", "P", "P", "P", "As", "Ga", "As", "As", "As", "As", "Ga", "Ga", "Ga", "Ga", "P", "Ga", "Ga", "Ga", "Ga", "Ga", "P", "P", "As", "P", "P", "Ni", "Ni", "Ni", "Ni", "Ni", "Ni", "Ni", "Ni", "Ni", "Ni", "Ni", "Ni", "Si", "Si", "Si", "Si", "Si", "Si", "Si", "Si", "Si", "Si", "Si", "Si", "Ni", "Ni", "Ni", "Ni", "Ni", "Ni", "Ni", "Ni", "Ni", "Ni", "Ni", "Ni", "Si", "Si", "Si", "Si", "Si", "Si", "Si", "Si", "Si", "Si", "Si", "Si", "Ni", "Ni", "Ni", "Ni", "Ni", "Ni", "Ni", "Ni", "Ni", "Ni", "Ni", "Ni", "Si", "Si", "Si", "Si", "Si", "Si", "Si", "Si", "Si", "Si", "Si", "Si", "Ni", "Ni", "Ni", "Ni", "Ni", "Ni", "Ni", "Ni", "Ni", "Ni", "Ni", "Ni", "Si", "Si", "Si", "Si", "Si", "Si", "Si", "Si", "Si", "Si", "Si", "Si", "Ni", "Ni", "Ni", "Ni", "Ni", "Ni", "Ni", "Ni", "Ni", "Ni", "Ni", "Ni", "Si", "Si", "Si", "Si", "Si", "Si", "Si", "Si", "Si", "Si", "Si", "Si"], "cartesian_positions_angstrom": [[-8.473, -4.604, -17.977], [-3.327, -8.27, -17.973], [-2.534, -1.829, -17.965], [-7.899, 1.904, -17.974], [-5.255, 0.013, -17.912], [-7.794, -0.82, -17.93], [-11.006, -5.397, -17.942], [-8.424, -7.318, -17.902], [-5.172, -2.65, -17.887], [-2.542, -4.497, -17.906], [-5.895, -6.526, -17.875], [-5.866, -9.151, -17.872], [-5.854, 2.059, -17.06], [-6.398, -4.492, -17.021], [-8.278, 3.951, -17.007], [-3.816, -6.242, -16.998], [-9.132, -2.632, -16.982], [-3.164, 0.116, -16.915], [-4.116, -9.527, -16.286], [-9.277, -5.77, -16.261], [-8.677, 0.638, -16.246], [-3.424, -2.979, -16.23], [-6.166, -1.185, -16.146], [-6.835, -7.81, -16.116], [-5.495, -3.208, -15.438], [-4.899, 0.714, -15.407], [-5.064, 3.315, -15.392], [-7.374, 5.256, -15.389], [-8.316, -1.379, -15.386], [-2.867, -4.98, -15.394], [-2.01, -1.359, -15.384], [-7.97, -4.014, -15.33], [-3.09, -7.687, -15.34], [-7.547, 2.49, -15.321], [-2.154, 1.244, -15.262], [-5.455, -5.954, -15.234], [-5.185, -8.072, -14.344], [-1.702, -3.333, -14.317], [-4.169, -1.232, -14.298], [-10.03, -3.958, -14.152], [-7.799, -6.162, -14.083], [-7.185, 0.084, -14.004], [-5.876, 1.975, -13.846], [-6.255, -4.299, -13.77], [-1.016, -0.148, -13.603], [-3.621, -6.048, -13.581], [-7.816, -1.368, -11.97], [-5.814, -8.239, -11.878], [-1.953, -2.881, -11.869], [-4.008, -1.576, -11.877], [-9.778, -2.911, -11.82], [-5.98, -2.988, -11.746], [-7.842, -6.895, -11.766], [-5.878, 2.836, -11.69], [-7.928, 4.228, -11.695], [-3.809, -6.971, -11.434], [-1.988, 1.399, -9.96], [-5.916, 1.37, -9.85], [-1.913, -4.173, -9.858], [-3.948, 0.024, -9.953], [-9.795, -4.186, -9.814], [-7.853, -0.011, -9.903], [-5.904, -4.195, -9.733], [-7.88, 5.654, -9.771], [-7.845, -5.517, -9.758], [-3.883, -5.42, -9.625], [-5.911, -8.418, -7.911], [-1.939, -2.804, -7.889], [-5.903, 2.705, -7.855], [-9.807, -2.823, -7.849], [-5.892, -2.793, -7.827], [-3.915, -1.374, -7.93], [-7.859, -1.378, -7.882], [-7.842, 4.185, -7.842], [-7.868, -6.991, -7.848], [-3.934, -6.982, -7.791], [-7.856, -5.521, -5.891], [-5.895, 1.374, -5.896], [-7.871, 0.051, -5.898], [-9.816, -4.176, -5.896], [-3.932, -5.505, -5.865], [-1.964, 1.386, -5.919], [-3.92, 0.034, -5.917], [-5.895, -4.168, -5.892], [-3.925, -11.068, -5.878], [-1.97, -4.158, -5.918], [-7.861, -6.951, -3.931], [-5.896, 2.732, -3.931], [-7.861, -1.39, -3.931], [-9.826, -2.83, -3.931], [-3.93, -6.951, -3.931], [-5.896, -8.391, -3.931], [-3.93, -1.39, -3.931], [-5.896, -2.83, -3.931], [-7.861, 4.171, -3.931], [-1.965, -2.83, -3.931], [-7.861, -5.512, -1.965], [-5.896, 1.39, -1.965], [-7.861, 0.049, -1.965], [-9.826, -4.171, -1.965], [-3.93, -5.512, -1.965], [-1.965, 1.39, -1.965], [-3.93, 0.049, -1.965], [-5.896, -4.171, -1.965], [-3.93, -11.073, -1.965], [-1.965, -4.171, -1.965], [-7.861, -6.951, 0.0], [-5.896, 2.732, 0.0], [-7.861, -1.39, 0.0], [-9.826, -2.83, 0.0], [-3.93, -6.951, 0.0], [-5.896, -8.391, 0.0], [-3.93, -1.39, 0.0], [-5.896, -2.83, 0.0], [-7.861, 4.171, 0.0], [-1.965, -2.83, 0.0], [-7.861, -5.512, 1.965], [-5.896, 1.39, 1.965], [-7.861, 0.049, 1.965], [-9.826, -4.171, 1.965], [-3.93, -5.512, 1.965], [-1.965, 1.39, 1.965], [-3.93, 0.049, 1.965], [-5.896, -4.171, 1.965], [-3.93, -11.073, 1.965], [-1.965, -4.171, 1.965], [-7.861, -6.951, 3.931], [-5.896, 2.732, 3.931], [-7.861, -1.39, 3.931], [-9.826, -2.83, 3.931], [-3.93, -6.951, 3.931], [-5.896, -8.391, 3.931], [-3.93, -1.39, 3.931], [-5.896, -2.83, 3.931], [-7.861, 4.171, 3.931], [-1.965, -2.83, 3.931], [-7.866, -5.528, 5.898], [-5.91, 1.381, 5.897], [-7.879, 0.052, 5.872], [-9.824, -4.175, 5.926], [-3.926, -5.53, 5.899], [-1.967, 1.392, 5.917], [-3.934, 0.052, 5.891], [-5.896, -4.193, 5.864], [-3.928, -11.073, 5.897], [-1.972, -4.163, 5.907], [-7.882, -1.407, 7.814], [-3.923, -6.978, 7.872], [-7.881, -6.982, 7.864], [-3.941, -1.397, 7.854], [-7.846, 4.198, 7.886], [-5.914, -2.837, 7.793], [-1.957, -2.785, 7.853], [-5.906, 2.73, 7.852], [-5.898, -8.409, 7.908], [-9.832, -2.856, 7.924], [-7.884, 0.106, 9.695], [-3.909, -5.454, 9.757], [-5.965, -4.286, 9.656], [-3.937, 0.036, 9.818], [-7.954, -5.576, 9.838], [-7.804, 5.617, 9.878], [-5.888, 1.344, 9.809], [-1.957, -4.112, 9.826], [-1.948, 1.347, 9.906], [-9.829, -4.114, 10.0], [-7.837, -1.36, 11.588], [-5.983, -2.951, 11.528], [-4.05, -1.51, 11.694], [-3.918, -6.807, 11.751], [-7.784, 4.062, 11.778], [-7.947, -7.043, 11.795], [-5.856, -8.262, 11.735], [-2.025, -2.838, 11.862], [-5.913, 2.518, 11.866], [-9.836, -2.672, 12.032], [-6.179, -4.072, 13.553], [-7.582, -0.373, 13.723], [-6.788, 4.892, 13.848], [-4.522, -5.736, 13.875], [-7.77, -5.788, 13.906], [-4.625, -1.259, 14.044], [-2.163, -3.615, 14.101], [-5.504, -8.323, 14.104], [-2.053, -0.389, 14.287], [-6.264, 1.819, 14.316], [-9.785, -2.995, 14.488], [-8.304, 1.366, 15.333], [-5.239, 3.542, 15.373], [-9.434, -4.975, 15.442], [-5.896, -2.916, 15.43], [-6.054, -0.151, 15.492], [-3.89, -8.754, 15.54], [-3.071, -4.913, 15.565], [-8.545, -1.332, 15.552], [-3.135, -2.283, 15.588], [-6.381, -6.957, 15.567], [-2.434, 1.558, 15.645], [-7.998, 5.335, 15.709], [-4.596, 1.491, 16.269], [-7.95, -3.344, 16.276], [-5.265, -4.989, 16.31], [-7.315, 3.298, 16.342], [-2.732, -6.962, 16.409], [-2.109, -0.445, 16.663], [-8.219, -6.408, 17.002], [-4.971, -1.712, 17.065], [-7.649, -0.024, 17.154], [-2.256, -3.679, 17.243], [-10.878, -4.6, 17.253], [-5.565, -8.278, 17.283], [-5.551, 2.9, 17.98], [-6.248, -3.562, 17.99], [-3.61, -5.44, 18.052], [-8.835, -1.814, 18.064], [-5.553, 0.276, 18.054], [-6.183, -6.214, 18.064], [-3.018, 1.102, 18.114], [-8.04, 2.011, 18.098], [-8.759, -4.463, 18.092], [-8.18, 4.704, 18.15], [-3.512, -8.15, 18.183], [-2.955, -1.702, 18.21], [-9.997, -6.245, 19.029], [-6.747, -1.563, 19.006], [-7.456, -7.987, 19.026], [-4.212, -3.457, 19.043], [-4.831, -9.946, 19.094], [-9.372, 0.222, 19.044], [-9.694, -3.01, 19.778], [-6.398, 1.692, 19.744], [-7.078, -4.787, 19.728], [-3.88, -0.17, 19.764], [-4.496, -6.66, 19.74], [-1.203, -2.11, 19.781], [-7.791, 5.271, 20.676], [-8.436, -1.212, 20.671], [-5.166, 3.457, 20.684], [-5.855, -3.01, 20.671], [-2.592, 1.616, 20.673], [-3.204, -4.897, 20.658], [-9.141, -5.016, 20.736], [-5.933, -0.334, 20.733], [-6.568, -6.798, 20.728], [-3.306, -2.198, 20.731], [-3.938, -8.679, 20.745], [-8.478, 1.462, 20.732], [-7.25, 3.266, 21.653], [-7.917, -3.217, 21.658], [-4.656, 1.435, 21.661], [-5.288, -5.032, 21.642], [-2.03, -0.416, 21.634], [-2.669, -6.911, 21.638], [-10.862, -4.6, 22.35], [-7.593, 0.028, 22.383], [-8.232, -6.446, 22.392], [-4.972, -1.801, 22.371], [-5.629, -8.289, 22.358], [-2.339, -3.664, 22.346], [-8.198, 4.739, 23.271], [-8.854, -1.744, 23.278], [-5.567, 2.895, 23.294], [-6.225, -3.593, 23.285], [-2.954, 1.042, 23.277], [-3.601, -5.449, 23.274], [-8.792, -4.433, 23.347], [-5.515, 0.206, 23.353], [-6.15, -6.278, 23.344], [-2.887, -1.655, 23.335], [-3.546, -8.143, 23.333], [-8.13, 2.052, 23.348], [-10.054, -6.217, 24.255], [-6.774, -1.578, 24.25], [-7.416, -8.064, 24.264], [-4.15, -3.443, 24.261], [-4.802, -9.932, 24.246], [-9.386, 0.272, 24.254], [-9.72, -2.974, 24.97], [-6.444, 1.674, 24.984], [-7.107, -4.821, 24.976], [-3.822, -0.197, 24.972], [-4.462, -6.687, 24.976], [-1.2, -2.052, 24.978], [-7.804, 5.286, 25.89], [-8.454, -1.195, 25.888], [-5.18, 3.459, 25.898], [-5.867, -3.024, 25.885], [-2.555, 1.586, 25.878], [-3.193, -4.913, 25.884], [-9.191, -4.989, 25.951], [-5.912, -0.347, 25.95], [-6.548, -6.823, 25.944], [-3.284, -2.211, 25.941], [-3.926, -8.713, 25.943], [-8.516, 1.495, 25.958], [-7.25, 3.288, 26.897], [-7.96, -3.211, 26.869], [-4.647, 1.429, 26.836], [-5.278, -5.016, 26.842], [-2.02, -0.424, 26.873], [-2.654, -6.935, 26.874], [-10.876, -4.639, 27.599], [-7.597, 0.03, 27.59], [-8.229, -6.42, 27.593], [-4.971, -1.808, 27.576], [-5.6, -8.282, 27.549], [-2.345, -3.666, 27.578]]}, "structure_relaxed_in_r2scan": {"lattice_angstrom": [[-7.861, 5.561, 0.0], [-3.93, -11.122, 0.0], [-2.967, 4.709, 46.488]], "species": ["Ni", "Ni", "Ni", "Ni", "Ni", "Ni", "Ni", "Ni", "Ni", "Ni", "Ni", "Ni", "Si", "Si", "Si", "Si", "Si", "Si", "Si", "Si", "Si", "Si", "Si", "Si", "Ni", "Ni", "Ni", "Ni", "Ni", "Ni", "Ni", "Ni", "Ni", "Ni", "Ni", "Ni", "P", "P", "Ga", "As", "Ga", "Ga", "P", "P", "Ga", "Ga", "As", "Ga", "Ga", "As", "Ga", "Ga", "As", "Ga", "As", "As", "P", "P", "P", "Ga", "P", "Ga", "P", "Ga", "Ga", "Ga", "Ga", "Ga", "Ga", "Ga", "Ga", "As", "As", "As", "As", "As", "Ga", "P", "Ga", "P", "Ga", "P", "Ga", "P", "Ga", "P", "As", "Ga", "As", "Ga", "As", "Ga", "As", "Ga", "As", "Ga", "Ga", "P", "Ga", "P", "Ga", "P", "Ga", "P", "Ga", "P", "As", "Ga", "As", "Ga", "As", "Ga", "As", "Ga", "As", "Ga", "Ga", "P", "Ga", "P", "Ga", "P", "Ga", "P", "Ga", "P", "As", "Ga", "As", "Ga", "As", "Ga", "As", "Ga", "As", "Ga", "Ga", "P", "Ga", "P", "Ga", "P", "Ga", "P", "Ga", "P", "As", "As", "As", "As", "As", "Ga", "Ga", "Ga", "Ga", "Ga", "Ga", "Ga", "P", "Ga", "Ga", "Ga", "P", "P", "P", "P", "As", "Ga", "As", "As", "As", "As", "Ga", "Ga", "Ga", "Ga", "P", "Ga", "Ga", "Ga", "Ga", "Ga", "P", "P", "As", "P", "P", "Ni", "Ni", "Ni", "Ni", "Ni", "Ni", "Ni", "Ni", "Ni", "Ni", "Ni", "Ni", "Si", "Si", "Si", "Si", "Si", "Si", "Si", "Si", "Si", "Si", "Si", "Si", "Ni", "Ni", "Ni", "Ni", "Ni", "Ni", "Ni", "Ni", "Ni", "Ni", "Ni", "Ni", "Si", "Si", "Si", "Si", "Si", "Si", "Si", "Si", "Si", "Si", "Si", "Si", "Ni", "Ni", "Ni", "Ni", "Ni", "Ni", "Ni", "Ni", "Ni", "Ni", "Ni", "Ni", "Si", "Si", "Si", "Si", "Si", "Si", "Si", "Si", "Si", "Si", "Si", "Si", "Ni", "Ni", "Ni", "Ni", "Ni", "Ni", "Ni", "Ni", "Ni", "Ni", "Ni", "Ni", "Si", "Si", "Si", "Si", "Si", "Si", "Si", "Si", "Si", "Si", "Si", "Si", "Ni", "Ni", "Ni", "Ni", "Ni", "Ni", "Ni", "Ni", "Ni", "Ni", "Ni", "Ni", "Si", "Si", "Si", "Si", "Si", "Si", "Si", "Si", "Si", "Si", "Si", "Si"], "cartesian_positions_angstrom": [[-8.452, -4.634, -17.974], [-3.317, -8.27, -17.987], [-2.554, -1.826, -17.967], [-7.885, 1.893, -17.985], [-5.257, 0.023, -17.924], [-7.784, -0.814, -17.953], [-10.989, -5.399, -17.954], [-8.417, -7.325, -17.893], [-5.178, -2.638, -17.888], [-2.535, -4.496, -17.914], [-5.923, -6.509, -17.865], [-5.872, -9.13, -17.89], [-5.857, 2.06, -17.022], [-6.39, -4.469, -16.987], [-8.283, 3.952, -17.037], [-3.826, -6.239, -17.016], [-9.119, -2.647, -16.984], [-3.148, 0.137, -16.934], [-4.122, -9.522, -16.327], [-9.27, -5.78, -16.246], [-8.664, 0.673, -16.225], [-3.435, -2.983, -16.222], [-6.14, -1.159, -16.135], [-6.843, -7.844, -16.082], [-5.496, -3.177, -15.422], [-4.839, 0.704, -15.422], [-5.059, 3.31, -15.382], [-7.375, 5.272, -15.449], [-8.278, -1.341, -15.467], [-2.865, -4.98, -15.421], [-2.004, -1.359, -15.416], [-7.993, -4.011, -15.312], [-3.119, -7.692, -15.354], [-7.602, 2.529, -15.327], [-2.116, 1.218, -15.27], [-5.446, -5.995, -15.243], [-5.202, -8.103, -14.306], [-1.752, -3.323, -14.318], [-4.144, -1.253, -14.3], [-10.083, -3.969, -14.147], [-7.784, -6.166, -14.085], [-7.242, 0.003, -13.938], [-5.929, 1.924, -13.885], [-6.236, -4.313, -13.776], [-0.947, -0.212, -13.651], [-3.599, -6.046, -13.605], [-7.795, -1.392, -11.882], [-5.795, -8.168, -11.849], [-1.961, -2.882, -11.86], [-4.019, -1.578, -11.865], [-9.76, -2.918, -11.829], [-5.964, -3.025, -11.728], [-7.862, -6.892, -11.767], [-5.894, 2.807, -11.731], [-7.932, 4.217, -11.7], [-3.768, -6.941, -11.442], [-1.988, 1.41, -9.956], [-5.916, 1.379, -9.846], [-1.908, -4.163, -9.833], [-3.953, 0.031, -9.961], [-9.796, -4.181, -9.806], [-7.852, -0.008, -9.866], [-5.902, -4.211, -9.706], [-7.883, 5.662, -9.788], [-7.853, -5.52, -9.759], [-3.874, -5.412, -9.619], [-5.909, -8.414, -7.916], [-1.937, -2.796, -7.885], [-5.903, 2.704, -7.862], [-9.805, -2.831, -7.848], [-5.886, -2.796, -7.822], [-3.915, -1.365, -7.926], [-7.856, -1.381, -7.855], [-7.839, 4.194, -7.847], [-7.87, -6.991, -7.843], [-3.929, -6.983, -7.79], [-7.853, -5.52, -5.895], [-5.896, 1.38, -5.892], [-7.869, 0.055, -5.894], [-9.813, -4.176, -5.888], [-3.927, -5.505, -5.868], [-1.961, 1.389, -5.918], [-3.922, 0.038, -5.92], [-5.89, -4.168, -5.884], [-3.922, -11.068, -5.884], [-1.968, -4.154, -5.912], [-7.861, -6.951, -3.931], [-5.896, 2.732, -3.931], [-7.861, -1.39, -3.931], [-9.826, -2.83, -3.931], [-3.93, -6.951, -3.931], [-5.896, -8.391, -3.931], [-3.93, -1.39, -3.931], [-5.896, -2.83, -3.931], [-7.861, 4.171, -3.931], [-1.965, -2.83, -3.931], [-7.861, -5.512, -1.965], [-5.896, 1.39, -1.965], [-7.861, 0.049, -1.965], [-9.826, -4.171, -1.965], [-3.93, -5.512, -1.965], [-1.965, 1.39, -1.965], [-3.93, 0.049, -1.965], [-5.896, -4.171, -1.965], [-3.93, -11.073, -1.965], [-1.965, -4.171, -1.965], [-7.861, -6.951, 0.0], [-5.896, 2.732, 0.0], [-7.861, -1.39, 0.0], [-9.826, -2.83, 0.0], [-3.93, -6.951, 0.0], [-5.896, -8.391, 0.0], [-3.93, -1.39, 0.0], [-5.896, -2.83, 0.0], [-7.861, 4.171, 0.0], [-1.965, -2.83, 0.0], [-7.861, -5.512, 1.965], [-5.896, 1.39, 1.965], [-7.861, 0.049, 1.965], [-9.826, -4.171, 1.965], [-3.93, -5.512, 1.965], [-1.965, 1.39, 1.965], [-3.93, 0.049, 1.965], [-5.896, -4.171, 1.965], [-3.93, -11.073, 1.965], [-1.965, -4.171, 1.965], [-7.861, -6.951, 3.931], [-5.896, 2.732, 3.931], [-7.861, -1.39, 3.931], [-9.826, -2.83, 3.931], [-3.93, -6.951, 3.931], [-5.896, -8.391, 3.931], [-3.93, -1.39, 3.931], [-5.896, -2.83, 3.931], [-7.861, 4.171, 3.931], [-1.965, -2.83, 3.931], [-7.864, -5.522, 5.899], [-5.907, 1.384, 5.889], [-7.876, 0.055, 5.873], [-9.822, -4.169, 5.92], [-3.923, -5.524, 5.901], [-1.964, 1.396, 5.912], [-3.932, 0.054, 5.894], [-5.895, -4.188, 5.858], [-3.925, -11.068, 5.9], [-1.969, -4.158, 5.903], [-7.88, -1.397, 7.813], [-3.921, -6.967, 7.869], [-7.872, -6.973, 7.857], [-3.941, -1.39, 7.852], [-7.842, 4.204, 7.88], [-5.913, -2.83, 7.789], [-1.956, -2.778, 7.852], [-5.899, 2.737, 7.845], [-5.893, -8.407, 7.91], [-9.828, -2.85, 7.924], [-7.881, 0.128, 9.692], [-3.906, -5.442, 9.763], [-5.96, -4.275, 9.644], [-3.934, 0.051, 9.818], [-7.945, -5.576, 9.846], [-7.796, 5.62, 9.877], [-5.883, 1.359, 9.787], [-1.958, -4.096, 9.817], [-1.942, 1.351, 9.893], [-9.816, -4.112, 9.981], [-7.832, -1.344, 11.571], [-5.975, -2.922, 11.503], [-4.045, -1.484, 11.692], [-3.907, -6.798, 11.75], [-7.77, 4.083, 11.778], [-7.927, -7.034, 11.806], [-5.837, -8.268, 11.733], [-2.01, -2.814, 11.851], [-5.901, 2.52, 11.849], [-9.821, -2.673, 12.008], [-6.178, -4.046, 13.518], [-7.58, -0.408, 13.725], [-6.785, 4.95, 13.843], [-4.559, -5.733, 13.87], [-7.782, -5.745, 13.92], [-4.641, -1.263, 14.047], [-2.112, -3.603, 14.112], [-5.496, -8.367, 14.103], [-2.023, -0.459, 14.281], [-6.256, 1.81, 14.295], [-9.76, -2.954, 14.465], [-8.278, 1.356, 15.333], [-5.313, 3.554, 15.385], [-9.432, -4.928, 15.454], [-5.894, -2.925, 15.43], [-6.045, -0.128, 15.495], [-3.861, -8.773, 15.535], [-3.08, -4.897, 15.549], [-8.544, -1.328, 15.56], [-3.136, -2.289, 15.585], [-6.361, -6.953, 15.538], [-2.425, 1.536, 15.634], [-7.982, 5.331, 15.718], [-4.592, 1.523, 16.233], [-7.948, -3.336, 16.255], [-5.264, -4.986, 16.284], [-7.357, 3.287, 16.339], [-2.75, -6.952, 16.359], [-2.084, -0.452, 16.649], [-8.23, -6.426, 16.986], [-4.98, -1.732, 17.06], [-7.645, -0.028, 17.16], [-2.278, -3.682, 17.233], [-10.872, -4.607, 17.255], [-5.573, -8.297, 17.254], [-5.564, 2.885, 17.971], [-6.244, -3.576, 17.97], [-3.63, -5.443, 18.037], [-8.844, -1.815, 18.054], [-5.538, 0.27, 18.031], [-6.187, -6.224, 18.039], [-3.022, 1.093, 18.094], [-8.06, 2.01, 18.099], [-8.735, -4.47, 18.078], [-8.182, 4.694, 18.162], [-3.517, -8.134, 18.161], [-2.949, -1.686, 18.2], [-9.994, -6.251, 19.033], [-6.749, -1.581, 19.014], [-7.468, -8.001, 19.028], [-4.21, -3.454, 19.042], [-4.832, -9.947, 19.083], [-9.392, 0.221, 19.046], [-9.693, -3.017, 19.76], [-6.407, 1.676, 19.738], [-7.075, -4.79, 19.724], [-3.88, -0.168, 19.76], [-4.505, -6.668, 19.736], [-1.205, -2.114, 19.789], [-7.786, 5.28, 20.688], [-8.444, -1.202, 20.679], [-5.171, 3.46, 20.696], [-5.84, -3.016, 20.69], [-2.584, 1.622, 20.678], [-3.213, -4.889, 20.674], [-9.144, -5.025, 20.752], [-5.93, -0.358, 20.752], [-6.583, -6.817, 20.743], [-3.309, -2.204, 20.742], [-3.94, -8.695, 20.748], [-8.496, 1.45, 20.759], [-7.258, 3.258, 21.644], [-7.914, -3.219, 21.648], [-4.658, 1.428, 21.653], [-5.294, -5.048, 21.639], [-2.031, -0.415, 21.632], [-2.678, -6.91, 21.629], [-10.852, -4.584, 22.358], [-7.587, 0.03, 22.393], [-8.237, -6.45, 22.408], [-4.972, -1.802, 22.389], [-5.627, -8.292, 22.368], [-2.345, -3.661, 22.365], [-8.192, 4.736, 23.27], [-8.857, -1.75, 23.271], [-5.575, 2.885, 23.291], [-6.226, -3.604, 23.287], [-2.958, 1.03, 23.284], [-3.61, -5.46, 23.277], [-8.785, -4.43, 23.359], [-5.511, 0.207, 23.365], [-6.154, -6.282, 23.356], [-2.89, -1.645, 23.347], [-3.55, -8.135, 23.338], [-8.13, 2.056, 23.354], [-10.047, -6.222, 24.259], [-6.778, -1.587, 24.258], [-7.426, -8.076, 24.265], [-4.151, -3.449, 24.264], [-4.808, -9.931, 24.245], [-9.395, 0.268, 24.25], [-9.717, -2.965, 24.983], [-6.448, 1.674, 25.0], [-7.101, -4.82, 24.998], [-3.828, -0.199, 24.992], [-4.463, -6.689, 24.994], [-1.193, -2.051, 24.988], [-7.792, 5.294, 25.888], [-8.46, -1.174, 25.887], [-5.183, 3.467, 25.911], [-5.855, -3.019, 25.896], [-2.556, 1.596, 25.876], [-3.192, -4.907, 25.89], [-9.195, -4.989, 25.957], [-5.922, -0.355, 25.96], [-6.554, -6.839, 25.948], [-3.276, -2.23, 25.948], [-3.928, -8.728, 25.946], [-8.529, 1.487, 25.96], [-7.261, 3.287, 26.913], [-7.96, -3.189, 26.888], [-4.648, 1.43, 26.864], [-5.271, -5.026, 26.864], [-2.015, -0.426, 26.878], [-2.659, -6.946, 26.89], [-10.886, -4.636, 27.615], [-7.605, 0.041, 27.611], [-8.224, -6.41, 27.608], [-4.96, -1.808, 27.594], [-5.59, -8.29, 27.566], [-2.351, -3.675, 27.607]]}}], "notes_on_the_results": {"notes": ["the search could add or remove atoms at the chemical potentials given, as if from a reservoir, and the interface energy includes what that gained; had the two crystals been their only source, with pure elements left over or the alloy's proportions shifted, the same cells would give 1.65 J/m², or less if those elements reacted in turn"]}, "run_times": ["structure search with the learned potential PET-MAD, 8 runs (159 to 307 atoms): 739 to 1,455 s each on 16 vCPUs (AMD EPYC).", "r²SCAN relaxation in our DFT code, 3 runs (230 to 307 atoms): 304 to 402 s each on 60 vCPUs (AMD EPYC, Intel Xeon).", "r²SCAN single point in our DFT code (283 atoms): 1,608 s on 60 vCPUs (AMD EPYC).", "r²SCAN single point in our DFT code, 2 runs (230 to 307 atoms): 229 to 342 s each on 60 vCPUs (AMD EPYC).", "r²SCAN relaxation in our DFT code (159 atoms): 427 s on 16 vCPUs (AMD EPYC).", "r²SCAN single point in our DFT code (159 atoms): 283 s on 16 vCPUs (AMD EPYC)."]}